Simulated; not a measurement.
{"material": "RuB₂ on CdS(0001)", "family": "metallic compounds on III–V and II–VI semiconductors", "design": {"semiconductor": "CdS", "face": "(0001)", "contact": "RuB2"}, "name": "RuB₂ on CdS(0001)", "semiconductor": "CdS", "semiconductor_face": "(0001)", "contact": "RuB2", "contact_structure": "relaxed from COD 1510818", "contact_space_group": "Pmmn", "spin": "none, so any magnetic order is left out", "terminating_element": null, "segregated_element": null, "method": "Periodic cells of alternating semiconductor and contact, each with two interfaces and its own orientation of the contact, which takes the strain. The learned potential PET-MAD chose each cell's endings and arrangement. Our DFT code then relaxed all but the semiconductor's middle in r²SCAN (PAW, 480 eV). A barrier joins r²SCAN's Fermi level to the bulk's HSE06 band edges through the electrostatic potential in that middle, with spin–orbit coupling in the valence edge. It is the named face's, and the interface energy is the mean of that face's and the opposite one's. The interface energy is against the bulk semiconductor and the strained contact, whose strain energy is the learned potential's, at the chemical potentials given, which are in the middle of any range that is left free, and against the pure element for any added atoms. That with no reservoir has each cell at the potentials that favour it least, of those that the two crystals allow. A relaxation has settled once its forces are under 0.12 eV/Å and the next step promises under 0.03 eV, or once they are under 0.35 eV/Å and two steps have gained under 0.03 eV.", "check_against_measurements": {"summary": "This method failed its comparison with measurements on such contacts. Against 47 published barriers of cleanly laid contacts on III–V crystals, nearly all pure metals and two on an antimony-covered face, it was 0.30 eV off (root mean square), and 0.19 eV too low on average. The difference between two contacts on one crystal was 0.22 eV off, which is worse than the 0.17 eV of predicting none, though the difference between two semiconductors under one metal did beat that. These compounds, the ordered alloys and interface energies are unchecked. So these values are this method's, and aren't known to be a real contact's.", "properties": {}}, "notes": ["on this polar face the barrier is rough, as the potential's slope in the semiconductor's middle is followed in a straight line to the face", "every interface is clean and at 0 K; the search lets the outer 3 to 4 Å of each crystal mix, which for a reactive metal can take up most or all of the contact, as that may be only 11 Å thick", "the search is short and can miss the lowest arrangement, and the barriers have no image lowering or band bending", "the k-mesh is shifted to leave out the zone's centre, so states at a band's very edge aren't sampled; a negative barrier means that the Fermi level lies in the band, and its size is rough", "VASP supplied the band edges' small steps from the k-mesh to the true extrema, and the spin–orbit shift", "the search could add or remove outer atoms, so the element that meets the contact needn't be the one that usually ends this face", "the comparison with measurements above has no II–VI crystal; in a separate one, electron barriers on ZnS, ZnTe and CdTe were nearly 0.4 eV too low"], "caution": "Some of these results are doubtful; see the notes after them.", "electron_barrier_eV": -0.18, "hole_barrier_eV": 2.35, "hse06_band_gap_eV": 2.16, "interface_energy_J_per_m2": 1.5, "interface_energy_with_no_reservoir_J_per_m2": 2.49, "values_are": "means over the cells", "cells_without_a_result": 0, "barrier_standard_error_eV": 0.07, "barrier_standard_error_is": "from the 0.14 eV by which such a contact's cells usually scatter", "chemical_potentials_against_the_elements_eV": {"Cd": -0.81, "S": -0.81, "Ru": -0.47, "B": -0.23}, "cells": [{"contact_face": "(001)", "contact_strains_percent": [2.1, -3.1], "area_angstrom2": 105.4, "formula": "B96Cd47Ru64S58", "electron_barrier_eV": -0.02, "hole_barrier_eV": 2.18, "interface_energy_J_per_m2": 1.53, "rough_electron_barrier_at_the_opposite_face_eV": 0.8, "k_mesh": [4, 2, 1], "largest_force_eV_per_angstrom": 0.1, "relaxation_settled": true, "thickest_mixed_layer_angstrom": 0.0, "contact_atoms": 160, "contact_atoms_over_3.6_angstrom_from_the_semiconductors": 101, "structure_from_the_learned_potential": {"lattice_angstrom": [[0.0, 7.223, 0.0], [-14.596, -3.612, 0.0], [5.798, 4.181, 39.006]], "species": ["B", "B", "B", "B", "B", "B", "B", "B", "B", "B", "B", "B", "B", "B", "B", "B", "B", "B", "B", "B", "B", "B", "B", "B", "B", "B", "B", "B", "B", "B", "B", "B", "Ru", "Ru", "Ru", "Ru", "Ru", "Ru", "Ru", "Ru", "Ru", "Ru", "Ru", "Ru", "Ru", "Ru", "Ru", "Ru", "S", "S", "S", "S", "S", "S", "S", "Cd", "Cd", "Cd", "Cd", "Cd", "S", "S", "S", "S", "S", "S", "S", "Cd", "Cd", "Cd", "Cd", "Cd", "Cd", "Cd", "S", "S", "S", "S", "S", "S", "S", "Cd", "Cd", "Cd", "Cd", "Cd", "Cd", "Cd", "S", "S", "S", "S", "S", "S", "S", "Cd", "Cd", "Cd", "Cd", "Cd", "Cd", "Cd", "S", "S", "S", "S", "S", "S", "S", "Cd", "Cd", "Cd", "Cd", "Cd", "Cd", "Cd", "S", "S", "S", "S", "S", "S", "S", "Cd", "Cd", "Cd", "Cd", "Cd", "Cd", "Cd", "S", "S", "S", "S", "S", "S", "S", "Cd", "Cd", "Cd", "Cd", "Cd", "Cd", "Cd", "S", "S", "S", "S", "S", "S", "S", "S", "S", "Ru", "Ru", "Ru", "Ru", "Ru", "Ru", "Ru", "Ru", "Ru", "Ru", "Ru", "Ru", "Ru", "Ru", "Ru", "Ru", "B", "B", "B", "B", "B", "B", "B", "B", "B", "B", "B", "B", "B", "B", "B", "B", "B", "B", "B", "B", "B", "B", "B", "B", "B", "B", "B", "B", "B", "B", "B", "B", "Ru", "Ru", "Ru", "Ru", "Ru", "Ru", "Ru", "Ru", "Ru", "Ru", "Ru", "Ru", "Ru", "Ru", "Ru", "Ru", "B", "B", "B", "B", "B", "B", "B", "B", "B", "B", "B", "B", "B", "B", "B", "B", "B", "B", "B", "B", "B", "B", "B", "B", "B", "B", "B", "B", "B", "B", "B", "B", "Ru", "Ru", "Ru", "Ru", "Ru", "Ru", "Ru", "Ru", "Ru", "Ru", "Ru", "Ru", "Ru", "Ru", "Ru", "Ru"], "cartesian_positions_angstrom": [[-12.231, 3.528, -16.479], [-14.073, 1.269, -16.484], [-12.593, 0.194, -16.475], [-4.95, 5.338, -16.476], [-5.292, 2.023, -16.476], [-1.637, 6.536, -16.477], [-3.48, 4.286, -16.477], [-6.749, 3.091, -16.465], [-1.284, 2.63, -16.47], [-3.103, 0.362, -16.467], [-10.762, 2.481, -16.456], [-8.584, 0.848, -16.451], [-14.414, -2.034, -16.466], [-10.417, -1.424, -16.444], [-8.95, 4.755, -16.44], [-7.13, -0.231, -16.446], [-13.521, 2.684, -15.395], [-4.004, 2.876, -15.393], [-2.564, 1.771, -15.393], [-11.346, 1.024, -15.378], [-8.007, 2.31, -15.37], [-4.344, -0.436, -15.374], [-0.728, 4.077, -15.372], [-6.239, 4.518, -15.361], [-2.237, 5.088, -15.368], [-5.878, 0.568, -15.362], [-11.708, -2.279, -15.354], [-0.343, 0.164, -15.361], [-9.512, 3.334, -15.344], [-9.858, 0.038, -15.336], [-13.156, -1.229, -15.337], [-7.692, -1.644, -15.321], [-13.319, 0.74, -14.582], [-11.575, 2.945, -14.526], [-7.862, 0.366, -14.509], [-4.253, 4.835, -14.524], [-5.959, 2.536, -14.518], [-2.297, -0.184, -14.513], [-0.578, 2.128, -14.51], [-9.715, -1.91, -14.488], [-8.637, 2.948, -13.483], [-3.265, 2.335, -13.486], [-5.092, 0.055, -13.482], [-1.462, 4.58, -13.464], [-14.201, 3.209, -13.457], [-12.479, -1.843, -13.431], [-10.652, 0.528, -13.411], [-6.927, 5.005, -13.405], [-4.91, 5.345, -12.322], [-10.524, -1.484, -12.311], [-1.587, 6.51, -12.319], [-8.702, 1.081, -12.303], [-5.157, 1.958, -12.304], [-1.364, 2.657, -12.294], [-12.121, 2.456, -12.276], [-13.112, 0.104, -11.612], [-7.622, -0.918, -11.096], [-14.009, -2.638, -11.072], [-6.941, 3.475, -11.107], [-9.946, 3.466, -11.084], [-12.578, 0.052, -9.072], [-4.169, 0.017, -9.079], [-2.102, 3.677, -9.043], [-8.291, -0.12, -8.825], [0.001, 0.127, -8.827], [-6.232, 3.555, -8.753], [-10.413, 3.59, -8.696], [-2.209, 6.004, -8.128], [-3.989, 2.315, -8.102], [-10.514, -1.136, -8.064], [-12.608, 2.396, -8.047], [-6.031, -1.186, -8.003], [-0.146, 2.591, -8.01], [-8.283, 2.301, -7.996], [-14.596, -1.204, -5.5], [-10.426, -1.204, -5.5], [-12.511, 2.408, -5.5], [-6.256, -1.204, -5.5], [-8.341, 2.408, -5.5], [-2.085, 6.019, -5.5], [-4.17, 2.408, -5.5], [-12.511, 0.0, -4.666], [-8.341, 0.0, -4.666], [-10.426, 3.612, -4.666], [-4.17, 0.0, -4.666], [-6.256, 3.612, -4.666], [0.0, 0.0, -4.666], [-2.085, 3.612, -4.666], [-12.511, 0.0, -2.112], [-8.341, 0.0, -2.112], [-10.426, 3.612, -2.112], [-4.17, 0.0, -2.112], [-6.256, 3.612, -2.112], [0.0, 0.0, -2.112], [-2.085, 3.612, -2.112], [-14.596, -1.204, -1.277], [-10.426, -1.204, -1.277], [-12.511, 2.408, -1.277], [-6.256, -1.204, -1.277], [-8.341, 2.408, -1.277], [-2.085, 6.019, -1.277], [-4.17, 2.408, -1.277], [-14.596, -1.204, 1.277], [-10.426, -1.204, 1.277], [-12.511, 2.408, 1.277], [-6.256, -1.204, 1.277], [-8.341, 2.408, 1.277], [-2.085, 6.019, 1.277], [-4.17, 2.408, 1.277], [-12.511, 0.0, 2.112], [-8.341, 0.0, 2.112], [-10.426, 3.612, 2.112], [-4.17, 0.0, 2.112], [-6.256, 3.612, 2.112], [0.0, 0.0, 2.112], [-2.085, 3.612, 2.112], [-12.511, 0.0, 4.666], [-8.341, 0.0, 4.666], [-10.426, 3.612, 4.666], [-4.17, 0.0, 4.666], [-6.256, 3.612, 4.666], [0.0, 0.0, 4.666], [-2.085, 3.612, 4.666], [-14.596, -1.204, 5.5], [-10.426, -1.204, 5.5], [-12.511, 2.408, 5.5], [-6.256, -1.204, 5.5], [-8.341, 2.408, 5.5], [-2.085, 6.019, 5.5], [-4.17, 2.408, 5.5], [-8.349, 2.549, 8.013], [-12.521, 2.437, 8.016], [-10.439, -1.213, 8.062], [-0.015, 2.352, 8.072], [-4.197, 2.423, 8.092], [-6.33, -1.145, 8.115], [-2.031, 5.995, 8.145], [-12.532, 0.029, 8.724], [-4.182, -0.03, 8.75], [-2.089, 3.579, 8.902], [-6.254, 3.674, 8.914], [-8.486, 0.191, 8.932], [-14.549, 3.601, 8.992], [-10.491, 3.644, 9.046], [-10.172, 1.598, 10.699], [-13.226, 0.205, 11.348], [-1.677, 2.542, 11.352], [-4.135, 4.297, 11.367], [-7.258, 3.051, 11.382], [-13.256, 3.477, 11.365], [-3.812, 0.244, 11.381], [-10.775, -1.736, 11.381], [-7.596, -0.371, 11.401], [-11.088, 0.38, 12.444], [-3.766, 2.253, 12.464], [-9.262, 2.674, 12.488], [-12.902, -1.787, 12.478], [-2.001, 4.573, 12.509], [-7.502, 4.941, 12.593], [-5.701, -0.008, 12.595], [-0.478, 6.565, 12.594], [-8.377, 0.167, 13.584], [-3.072, -0.266, 13.589], [-12.094, 2.892, 13.58], [-6.608, 2.511, 13.6], [-13.91, 0.612, 13.595], [-1.084, 2.024, 13.598], [-4.792, 4.681, 13.622], [-10.238, -2.053, 13.613], [-11.876, 0.93, 14.397], [-10.078, 3.192, 14.414], [-14.124, 2.588, 14.406], [-8.622, 2.144, 14.425], [-3.124, 1.712, 14.432], [-4.61, 2.741, 14.437], [-1.292, 3.985, 14.424], [-2.784, 5.013, 14.431], [-10.402, -0.09, 14.43], [-13.723, -1.339, 14.432], [-12.239, -2.368, 14.431], [-1.008, 0.068, 14.446], [-6.757, 4.439, 14.482], [-8.274, -1.782, 14.477], [-5.006, -0.588, 14.491], [-6.423, 0.545, 14.488], [-11.35, 2.365, 15.51], [-12.827, 3.419, 15.504], [-9.156, 0.721, 15.532], [-13.163, 0.114, 15.527], [-1.847, 2.533, 15.528], [-0.393, 1.472, 15.532], [-5.87, 1.942, 15.552], [-7.7, -0.334, 15.554], [-4.05, 4.182, 15.55], [-2.253, 6.443, 15.537], [-7.343, 2.984, 15.555], [-3.711, 0.274, 15.555], [-9.525, 4.616, 15.555], [-0.032, 4.784, 15.54], [-10.976, -1.542, 15.548], [-5.517, 5.233, 15.579], [-9.348, 2.668, 16.41], [-11.163, 0.419, 16.397], [-7.524, 4.933, 16.438], [-2.042, 4.49, 16.399], [-12.982, -1.845, 16.4], [-3.857, 2.234, 16.41], [-0.226, 6.743, 16.4], [-5.702, -0.02, 16.439], [-8.437, 0.193, 17.632], [-10.261, -2.068, 17.629], [-6.611, 2.453, 17.638], [-1.142, 2.001, 17.623], [-12.091, 2.896, 17.607], [-2.97, -0.258, 17.631], [-13.913, 0.641, 17.618], [-4.789, 4.709, 17.642], [-10.088, 3.196, 18.485], [-11.91, 0.941, 18.479], [-8.262, -1.765, 18.504], [-2.782, 5.011, 18.495], [-13.734, -1.314, 18.482], [-4.606, 2.753, 18.499], [-0.962, 0.043, 18.486], [-6.436, 0.496, 18.508], [-8.615, 2.146, 18.493], [-10.441, -0.112, 18.486], [-6.788, 4.403, 18.508], [-1.317, 3.957, 18.491], [-12.266, -2.372, 18.482], [-3.138, 1.7, 18.497], [-14.091, 2.599, 18.481], [-4.962, -0.56, 18.506], [-11.355, 2.37, 19.571], [-13.179, 0.115, 19.579], [-9.531, 4.627, 19.587], [-4.047, 4.182, 19.596], [-0.407, 1.475, 19.584], [-5.873, 1.924, 19.594], [-2.227, 6.443, 19.591], [-7.703, -0.337, 19.59], [-9.176, 0.718, 19.585], [-11.001, -1.54, 19.582], [-7.349, 2.975, 19.594], [-1.871, 2.531, 19.59], [-12.822, 3.425, 19.573], [-3.695, 0.274, 19.595], [-0.047, 4.783, 19.584], [-5.52, 5.234, 19.601], [-9.352, 2.673, 20.449], [-11.176, 0.418, 20.444], [-7.527, 4.93, 20.462], [-2.045, 4.49, 20.46], [-12.998, -1.84, 20.442], [-3.869, 2.232, 20.461], [-0.221, 6.745, 20.446], [-5.694, -0.031, 20.459], [-8.444, 0.19, 21.661], [-10.274, -2.069, 21.659], [-6.616, 2.441, 21.667], [-1.156, 2.004, 21.674], [-12.09, 2.892, 21.654], [-2.97, -0.248, 21.673], [-13.92, 0.638, 21.666], [-4.787, 4.706, 21.674]]}, "structure_relaxed_in_r2scan": {"lattice_angstrom": [[0.0, 7.223, 0.0], [-14.596, -3.612, 0.0], [5.809, 4.174, 39.053]], "species": ["B", "B", "B", "B", "B", "B", "B", "B", "B", "B", "B", "B", "B", "B", "B", "B", "B", "B", "B", "B", "B", "B", "B", "B", "B", "B", "B", "B", "B", "B", "B", "B", "Ru", "Ru", "Ru", "Ru", "Ru", "Ru", "Ru", "Ru", "Ru", "Ru", "Ru", "Ru", "Ru", "Ru", "Ru", "Ru", "S", "S", "S", "S", "S", "S", "S", "Cd", "Cd", "Cd", "Cd", "Cd", "S", "S", "S", "S", "S", "S", "S", "Cd", "Cd", "Cd", "Cd", "Cd", "Cd", "Cd", "S", "S", "S", "S", "S", "S", "S", "Cd", "Cd", "Cd", "Cd", "Cd", "Cd", "Cd", "S", "S", "S", "S", "S", "S", "S", "Cd", "Cd", "Cd", "Cd", "Cd", "Cd", "Cd", "S", "S", "S", "S", "S", "S", "S", "Cd", "Cd", "Cd", "Cd", "Cd", "Cd", "Cd", "S", "S", "S", "S", "S", "S", "S", "Cd", "Cd", "Cd", "Cd", "Cd", "Cd", "Cd", "S", "S", "S", "S", "S", "S", "S", "Cd", "Cd", "Cd", "Cd", "Cd", "Cd", "Cd", "S", "S", "S", "S", "S", "S", "S", "S", "S", "Ru", "Ru", "Ru", "Ru", "Ru", "Ru", "Ru", "Ru", "Ru", "Ru", "Ru", "Ru", "Ru", "Ru", "Ru", "Ru", "B", "B", "B", "B", "B", "B", "B", "B", "B", "B", "B", "B", "B", "B", "B", "B", "B", "B", "B", "B", "B", "B", "B", "B", "B", "B", "B", "B", "B", "B", "B", "B", "Ru", "Ru", "Ru", "Ru", "Ru", "Ru", "Ru", "Ru", "Ru", "Ru", "Ru", "Ru", "Ru", "Ru", "Ru", "Ru", "B", "B", "B", "B", "B", "B", "B", "B", "B", "B", "B", "B", "B", "B", "B", "B", "B", "B", "B", "B", "B", "B", "B", "B", "B", "B", "B", "B", "B", "B", "B", "B", "Ru", "Ru", "Ru", "Ru", "Ru", "Ru", "Ru", "Ru", "Ru", "Ru", "Ru", "Ru", "Ru", "Ru", "Ru", "Ru"], "cartesian_positions_angstrom": [[-12.234, 3.529, -16.511], [-14.073, 1.282, -16.517], [-12.585, 0.198, -16.506], [-4.957, 5.351, -16.518], [-5.286, 2.021, -16.506], [-1.637, 6.535, -16.518], [-3.482, 4.29, -16.517], [-6.75, 3.094, -16.498], [-1.293, 2.641, -16.515], [-3.109, 0.377, -16.507], [-10.758, 2.473, -16.488], [-8.59, 0.843, -16.486], [-14.419, -2.027, -16.508], [-10.427, -1.432, -16.477], [-8.954, 4.744, -16.47], [-7.128, -0.238, -16.48], [-13.537, 2.682, -15.423], [-4.006, 2.894, -15.428], [-2.56, 1.774, -15.426], [-11.345, 1.007, -15.392], [-8.007, 2.296, -15.403], [-4.348, -0.422, -15.415], [-0.724, 4.094, -15.416], [-6.237, 4.521, -15.382], [-2.231, 5.086, -15.408], [-5.879, 0.575, -15.395], [-11.719, -2.291, -15.383], [-0.364, 0.165, -15.391], [-9.518, 3.328, -15.372], [-9.852, 0.025, -15.351], [-13.153, -1.215, -15.378], [-7.694, -1.648, -15.345], [-13.333, 0.737, -14.636], [-11.569, 2.943, -14.569], [-7.866, 0.342, -14.559], [-4.238, 4.868, -14.575], [-5.952, 2.537, -14.542], [-2.336, -0.203, -14.57], [-0.581, 2.15, -14.546], [-9.734, -1.944, -14.512], [-8.65, 2.887, -13.528], [-3.253, 2.353, -13.548], [-5.092, 0.07, -13.525], [-1.449, 4.588, -13.516], [-14.149, 3.302, -13.502], [-12.484, -1.823, -13.47], [-10.597, 0.542, -13.433], [-6.928, 5.01, -13.452], [-4.932, 5.382, -12.364], [-10.567, -1.449, -12.283], [-1.506, 6.499, -12.372], [-8.635, 1.036, -12.315], [-5.09, 1.943, -12.304], [-1.379, 2.682, -12.308], [-12.14, 2.452, -12.304], [-13.099, 0.125, -11.61], [-7.7, -1.035, -11.06], [-13.906, -2.612, -11.05], [-6.97, 3.433, -11.184], [-9.948, 3.433, -11.12], [-12.597, 0.044, -9.038], [-4.195, 0.002, -9.073], [-2.115, 3.656, -9.026], [-8.313, -0.107, -8.803], [-0.018, 0.099, -8.847], [-6.238, 3.537, -8.798], [-10.436, 3.584, -8.708], [-2.236, 5.986, -8.133], [-4.017, 2.303, -8.108], [-10.52, -1.15, -8.068], [-12.618, 2.396, -8.044], [-6.071, -1.21, -8.014], [-0.155, 2.552, -8.015], [-8.293, 2.33, -8.004], [-14.596, -1.204, -5.5], [-10.426, -1.204, -5.5], [-12.511, 2.408, -5.5], [-6.256, -1.204, -5.5], [-8.341, 2.408, -5.5], [-2.085, 6.019, -5.5], [-4.17, 2.408, -5.5], [-12.511, 0.0, -4.666], [-8.341, 0.0, -4.666], [-10.426, 3.612, -4.666], [-4.17, 0.0, -4.666], [-6.256, 3.612, -4.666], [0.0, 0.0, -4.666], [-2.085, 3.612, -4.666], [-12.511, 0.0, -2.112], [-8.341, 0.0, -2.112], [-10.426, 3.612, -2.112], [-4.17, 0.0, -2.112], [-6.256, 3.612, -2.112], [0.0, 0.0, -2.112], [-2.085, 3.612, -2.112], [-14.596, -1.204, -1.277], [-10.426, -1.204, -1.277], [-12.511, 2.408, -1.277], [-6.256, -1.204, -1.277], [-8.341, 2.408, -1.277], [-2.085, 6.019, -1.277], [-4.17, 2.408, -1.277], [-14.596, -1.204, 1.277], [-10.426, -1.204, 1.277], [-12.511, 2.408, 1.277], [-6.256, -1.204, 1.277], [-8.341, 2.408, 1.277], [-2.085, 6.019, 1.277], [-4.17, 2.408, 1.277], [-12.511, 0.0, 2.112], [-8.341, 0.0, 2.112], [-10.426, 3.612, 2.112], [-4.17, 0.0, 2.112], [-6.256, 3.612, 2.112], [0.0, 0.0, 2.112], [-2.085, 3.612, 2.112], [-12.511, 0.0, 4.666], [-8.341, 0.0, 4.666], [-10.426, 3.612, 4.666], [-4.17, 0.0, 4.666], [-6.256, 3.612, 4.666], [0.0, 0.0, 4.666], [-2.085, 3.612, 4.666], [-14.596, -1.204, 5.5], [-10.426, -1.204, 5.5], [-12.511, 2.408, 5.5], [-6.256, -1.204, 5.5], [-8.341, 2.408, 5.5], [-2.085, 6.019, 5.5], [-4.17, 2.408, 5.5], [-8.308, 2.561, 7.99], [-12.596, 2.435, 8.002], [-10.447, -1.24, 8.061], [-0.02, 2.37, 8.068], [-4.173, 2.465, 8.086], [-6.347, -1.104, 8.104], [-2.069, 6.023, 8.109], [-12.523, 0.032, 8.724], [-4.197, 0.013, 8.74], [-2.067, 3.626, 8.938], [-6.238, 3.711, 8.898], [-8.514, 0.208, 8.968], [-14.615, 3.619, 9.024], [-10.502, 3.576, 8.958], [-10.151, 1.584, 10.643], [-13.199, 0.22, 11.379], [-1.682, 2.536, 11.362], [-4.142, 4.296, 11.397], [-7.291, 3.045, 11.401], [-13.244, 3.504, 11.371], [-3.835, 0.28, 11.387], [-10.776, -1.688, 11.433], [-7.548, -0.408, 11.411], [-11.081, 0.427, 12.434], [-3.749, 2.284, 12.476], [-9.258, 2.608, 12.503], [-12.863, -1.776, 12.482], [-2.025, 4.578, 12.477], [-7.531, 4.921, 12.617], [-5.697, 0.008, 12.628], [-0.434, 6.494, 12.595], [-8.364, 0.148, 13.596], [-3.053, -0.243, 13.611], [-12.14, 2.865, 13.611], [-6.603, 2.511, 13.631], [-13.916, 0.574, 13.623], [-1.102, 1.983, 13.633], [-4.777, 4.709, 13.641], [-10.25, -2.072, 13.654], [-11.887, 0.915, 14.411], [-10.083, 3.18, 14.403], [-14.12, 2.568, 14.431], [-8.618, 2.138, 14.434], [-3.132, 1.714, 14.46], [-4.606, 2.75, 14.442], [-1.304, 3.963, 14.413], [-2.771, 5.014, 14.429], [-10.417, -0.102, 14.428], [-13.72, -1.364, 14.449], [-12.236, -2.399, 14.459], [-0.994, 0.035, 14.438], [-6.75, 4.441, 14.492], [-8.281, -1.796, 14.497], [-4.998, -0.572, 14.508], [-6.43, 0.543, 14.51], [-11.346, 2.349, 15.52], [-12.842, 3.402, 15.536], [-9.163, 0.71, 15.539], [-13.162, 0.09, 15.543], [-1.85, 2.527, 15.544], [-0.389, 1.44, 15.554], [-5.862, 1.938, 15.571], [-7.695, -0.346, 15.58], [-4.038, 4.184, 15.561], [-2.244, 6.436, 15.554], [-7.347, 2.98, 15.579], [-3.709, 0.278, 15.58], [-9.52, 4.597, 15.571], [-0.041, 4.759, 15.562], [-10.982, -1.553, 15.562], [-5.511, 5.24, 15.596], [-9.346, 2.653, 16.423], [-11.167, 0.406, 16.413], [-7.515, 4.927, 16.457], [-2.038, 4.48, 16.412], [-12.993, -1.869, 16.417], [-3.857, 2.236, 16.427], [-0.236, 6.715, 16.42], [-5.704, -0.028, 16.461], [-8.426, 0.188, 17.644], [-10.251, -2.072, 17.643], [-6.6, 2.442, 17.652], [-1.129, 1.989, 17.639], [-12.082, 2.89, 17.62], [-2.963, -0.258, 17.644], [-13.898, 0.634, 17.632], [-4.782, 4.708, 17.657], [-10.081, 3.192, 18.495], [-11.901, 0.935, 18.491], [-8.253, -1.768, 18.515], [-2.772, 5.006, 18.508], [-13.728, -1.322, 18.498], [-4.598, 2.753, 18.517], [-0.956, 0.035, 18.502], [-6.428, 0.491, 18.526], [-8.61, 2.14, 18.504], [-10.434, -0.118, 18.495], [-6.778, 4.396, 18.524], [-1.308, 3.947, 18.501], [-12.258, -2.381, 18.496], [-3.132, 1.695, 18.513], [-14.083, 2.59, 18.494], [-4.953, -0.567, 18.523], [-11.347, 2.361, 19.585], [-13.169, 0.105, 19.593], [-9.521, 4.619, 19.597], [-4.037, 4.176, 19.612], [-0.4, 1.465, 19.605], [-5.867, 1.918, 19.614], [-2.219, 6.434, 19.608], [-7.695, -0.341, 19.608], [-9.169, 0.712, 19.597], [-10.995, -1.545, 19.593], [-7.343, 2.971, 19.61], [-1.865, 2.523, 19.608], [-12.815, 3.417, 19.589], [-3.685, 0.267, 19.611], [-0.038, 4.776, 19.594], [-5.51, 5.229, 19.62], [-9.351, 2.664, 20.461], [-11.174, 0.407, 20.459], [-7.521, 4.927, 20.475], [-2.033, 4.479, 20.473], [-12.992, -1.85, 20.457], [-3.864, 2.222, 20.481], [-0.212, 6.734, 20.466], [-5.68, -0.036, 20.476], [-8.438, 0.198, 21.673], [-10.262, -2.075, 21.661], [-6.611, 2.426, 21.678], [-1.15, 1.989, 21.691], [-12.081, 2.893, 21.664], [-2.958, -0.25, 21.688], [-13.91, 0.638, 21.671], [-4.767, 4.686, 21.692]]}}, {"contact_face": "(011)", "contact_strains_percent": [5.3, -2.8], "area_angstrom2": 90.4, "formula": "B90Cd40Ru50S48", "electron_barrier_eV": -0.18, "hole_barrier_eV": 2.34, "interface_energy_J_per_m2": 1.44, "rough_electron_barrier_at_the_opposite_face_eV": 0.9, "k_mesh": [4, 4, 1], "largest_force_eV_per_angstrom": 0.118, "relaxation_settled": true, "thickest_mixed_layer_angstrom": 0.0, "contact_atoms": 140, "contact_atoms_over_3.6_angstrom_from_the_semiconductors": 92, "structure_from_the_learned_potential": {"lattice_angstrom": [[-8.341, 0.0, 0.0], [2.085, -10.835, 0.0], [0.055, 0.575, 39.238]], "species": ["Ru", "Ru", "Ru", "Ru", "Ru", "B", "B", "B", "B", "B", "B", "B", "B", "B", "B", "B", "B", "B", "B", "B", "B", "B", "B", "B", "Ru", "Ru", "Ru", "B", "Ru", "Ru", "Ru", "Ru", "Ru", "Ru", "Ru", "B", "B", "B", "B", "B", "S", "S", "S", "S", "S", "S", "Cd", "Cd", "Cd", "Cd", "S", "S", "S", "S", "S", "S", "Cd", "Cd", "Cd", "Cd", "Cd", "Cd", "S", "S", "S", "S", "S", "S", "Cd", "Cd", "Cd", "Cd", "Cd", "Cd", "S", "S", "S", "S", "S", "S", "Cd", "Cd", "Cd", "Cd", "Cd", "Cd", "S", "S", "S", "S", "S", "S", "Cd", "Cd", "Cd", "Cd", "Cd", "Cd", "S", "S", "S", "S", "S", "S", "Cd", "Cd", "Cd", "Cd", "Cd", "Cd", "S", "S", "S", "S", "S", "S", "Cd", "Cd", "Cd", "Cd", "Cd", "Cd", "S", "S", "S", "S", "S", "S", "B", "B", "B", "B", "B", "Ru", "Ru", "Ru", "Ru", "Ru", "Ru", "Ru", "Ru", "Ru", "Ru", "B", "B", "B", "B", "B", "B", "B", "B", "B", "B", "B", "B", "B", "B", "B", "B", "B", "B", "B", "B", "Ru", "Ru", "Ru", "Ru", "Ru", "Ru", "Ru", "Ru", "Ru", "Ru", "B", "B", "B", "B", "B", "B", "B", "B", "B", "B", "B", "B", "B", "B", "B", "B", "B", "B", "B", "B", "Ru", "Ru", "Ru", "Ru", "Ru", "Ru", "Ru", "Ru", "Ru", "Ru", "B", "B", "B", "B", "B", "B", "B", "B", "B", "B", "B", "B", "B", "B", "B", "B", "B", "B", "B", "B", "Ru", "Ru", "Ru", "Ru", "Ru"], "cartesian_positions_angstrom": [[-3.708, -3.528, -16.745], [-1.629, -5.708, -16.734], [-5.772, -1.344, -16.73], [0.491, -7.886, -16.728], [-5.753, -10.02, -16.71], [-3.617, -1.344, -16.496], [0.511, -5.679, -16.487], [-1.544, -3.492, -16.474], [-5.709, -7.817, -16.466], [-3.6, -9.975, -16.442], [-5.121, -4.993, -15.788], [-7.186, -2.83, -15.782], [-0.899, -9.381, -15.781], [-3.034, -7.178, -15.759], [-0.873, -0.696, -15.766], [-2.648, -0.354, -15.328], [-6.924, -4.65, -15.32], [-4.805, -6.788, -15.254], [-0.613, -2.488, -15.24], [-2.673, -8.959, -15.198], [-6.216, -1.806, -14.561], [-6.185, -10.507, -14.516], [0.059, -8.368, -14.512], [-4.093, -3.984, -14.498], [-2.015, -3.999, -14.458], [-6.169, -8.355, -14.448], [0.048, -6.216, -14.447], [-2.046, -6.137, -14.438], [-4.073, -1.827, -14.421], [-4.059, -10.518, -14.402], [-3.493, -7.484, -13.766], [-1.212, -9.937, -13.762], [-5.643, -5.276, -13.754], [-7.56, -3.283, -13.73], [-1.362, -1.076, -13.704], [-5.461, -3.175, -13.645], [-1.346, -7.694, -13.539], [-3.378, -5.316, -13.418], [-7.502, -1.04, -13.394], [0.891, -9.689, -13.365], [0.655, -5.346, -12.398], [-3.367, -1.048, -12.359], [-6.487, -8.699, -12.094], [-6.433, -0.271, -12.066], [-1.913, -8.369, -11.93], [-4.112, -5.832, -11.856], [-1.692, -3.472, -11.777], [-6.052, -2.906, -11.292], [-0.63, -0.398, -11.116], [0.155, -7.333, -10.824], [-2.037, -3.59, -9.224], [-4.174, -0.009, -9.047], [-6.17, -3.545, -8.926], [-4.162, -7.263, -8.93], [-0.106, -0.059, -8.756], [-0.019, -7.175, -8.449], [-4.071, -4.926, -8.111], [-0.009, -4.644, -8.069], [-6.172, -1.092, -8.045], [-2.224, -8.552, -8.039], [-6.136, -8.411, -8.022], [-2.288, -1.256, -8.03], [-6.256, -8.427, -5.5], [0.0, -4.816, -5.5], [-2.085, -8.427, -5.5], [-4.17, -4.816, -5.5], [-6.256, -1.204, -5.5], [-2.085, -1.204, -5.5], [-4.17, -7.223, -4.666], [-6.256, -3.612, -4.666], [0.0, -7.223, -4.666], [-2.085, -3.612, -4.666], [-2.085, -10.835, -4.666], [0.0, 0.0, -4.666], [-4.17, -7.223, -2.112], [-6.256, -3.612, -2.112], [0.0, -7.223, -2.112], [-2.085, -3.612, -2.112], [-2.085, -10.835, -2.112], [0.0, 0.0, -2.112], [-6.256, -8.427, -1.277], [0.0, -4.816, -1.277], [-2.085, -8.427, -1.277], [-4.17, -4.816, -1.277], [-6.256, -1.204, -1.277], [-2.085, -1.204, -1.277], [-6.256, -8.427, 1.277], [0.0, -4.816, 1.277], [-2.085, -8.427, 1.277], [-4.17, -4.816, 1.277], [-6.256, -1.204, 1.277], [-2.085, -1.204, 1.277], [-4.17, -7.223, 2.112], [-6.256, -3.612, 2.112], [0.0, -7.223, 2.112], [-2.085, -3.612, 2.112], [-2.085, -10.835, 2.112], [0.0, 0.0, 2.112], [-4.17, -7.223, 4.666], [-6.256, -3.612, 4.666], [0.0, -7.223, 4.666], [-2.085, -3.612, 4.666], [-2.085, -10.835, 4.666], [0.0, 0.0, 4.666], [-6.256, -8.427, 5.5], [0.0, -4.816, 5.5], [-2.085, -8.427, 5.5], [-4.17, -4.816, 5.5], [-6.256, -1.204, 5.5], [-2.085, -1.204, 5.5], [-4.025, -4.827, 7.996], [-6.243, -8.403, 8.035], [-6.303, -1.262, 8.079], [-2.274, -1.209, 8.093], [-1.985, -8.409, 8.12], [-0.014, -4.784, 8.146], [-0.109, -0.055, 8.545], [-6.18, -3.713, 8.778], [-4.153, -7.193, 8.787], [0.083, -7.183, 9.002], [-2.234, -10.763, 8.994], [-2.066, -3.55, 9.062], [-4.743, -3.919, 11.002], [1.796, -10.326, 11.082], [-3.85, -7.734, 11.252], [1.041, -6.701, 11.47], [-5.023, -0.266, 11.533], [-1.559, -3.034, 11.655], [-3.064, -6.72, 12.55], [-0.894, -0.116, 12.66], [-5.152, -4.514, 12.662], [-7.217, -2.356, 12.792], [-0.991, -8.851, 12.805], [-2.97, -4.526, 12.854], [-5.153, -2.275, 12.872], [1.073, -8.691, 12.882], [-7.029, -0.272, 12.886], [-0.862, -6.751, 12.908], [-0.268, -3.683, 13.479], [-2.274, -1.591, 13.506], [-2.299, -10.237, 13.546], [-6.53, -5.896, 13.553], [-4.425, -8.075, 13.582], [-0.185, -10.274, 13.627], [-4.4, -5.932, 13.624], [-6.488, -3.776, 13.651], [-2.345, -8.068, 13.687], [-0.199, -1.524, 13.703], [-5.822, -9.591, 14.362], [-1.648, -5.274, 14.362], [-3.721, -3.089, 14.363], [0.443, -7.406, 14.462], [-5.771, -0.928, 14.471], [-3.427, -4.921, 14.877], [0.754, -9.219, 14.919], [-5.501, -2.726, 14.921], [-7.557, -0.544, 14.934], [-1.369, -7.055, 14.938], [-2.776, -2.075, 15.564], [-0.702, -4.242, 15.574], [-4.891, -8.585, 15.599], [1.378, -6.394, 15.62], [-2.773, -10.739, 15.632], [-4.819, -6.387, 15.856], [-0.627, -10.719, 15.863], [-6.904, -4.202, 15.87], [-2.741, -8.543, 15.88], [-0.624, -2.039, 15.884], [-4.149, -3.501, 16.45], [-6.233, -1.321, 16.506], [-2.087, -5.647, 16.464], [2.089, -9.986, 16.469], [-0.007, -7.808, 16.492], [-4.08, -1.297, 16.718], [-4.102, -9.953, 16.732], [-2.005, -3.45, 16.705], [-6.187, -7.79, 16.723], [0.062, -5.607, 16.726], [-5.554, -4.982, 17.419], [0.701, -2.812, 17.432], [-3.476, -7.144, 17.431], [-1.379, -0.65, 17.424], [-1.386, -9.314, 17.432], [1.016, -4.609, 17.929], [-1.07, -2.452, 17.931], [-5.237, -6.778, 17.924], [-3.145, -0.28, 17.925], [-3.151, -8.944, 17.938], [-4.614, -3.981, 18.624], [-6.7, -1.814, 18.647], [-2.528, -6.144, 18.633], [1.646, -10.484, 18.633], [-0.44, -8.313, 18.644], [-0.378, -6.116, 18.882], [-2.465, -3.949, 18.874], [1.715, -8.288, 18.88], [-4.546, -1.785, 18.874], [-4.545, -10.449, 18.886], [-5.986, -5.379, 19.49], [0.264, -3.213, 19.496], [-3.895, -7.541, 19.502], [-1.814, -1.048, 19.489], [-1.809, -9.709, 19.501], [-5.921, -3.183, 19.731], [0.339, -1.014, 19.744], [-3.838, -5.348, 19.733], [0.344, -9.686, 19.732], [-1.748, -7.515, 19.744], [0.957, -6.894, 20.445], [-1.139, -4.726, 20.447], [-5.284, -9.049, 20.458], [-3.217, -2.555, 20.437], [-5.289, -0.38, 20.444], [-0.805, -6.519, 20.952], [-2.9, -4.35, 20.943], [1.295, -8.692, 20.944], [-4.985, -2.18, 20.942], [-7.055, -0.01, 20.952], [-6.446, -5.879, 21.648], [-0.202, -3.713, 21.648], [-4.335, -8.031, 21.67], [-2.261, -1.556, 21.641], [-2.253, -10.202, 21.657], [-2.187, -7.999, 21.918], [-4.303, -5.82, 21.898], [-0.09, -10.194, 21.881], [-6.397, -3.666, 21.883], [-0.107, -1.508, 21.899]]}, "structure_relaxed_in_r2scan": {"lattice_angstrom": [[-8.341, 0.0, 0.0], [2.085, -10.835, 0.0], [0.075, 0.577, 39.246]], "species": ["Ru", "Ru", "Ru", "Ru", "Ru", "B", "B", "B", "B", "B", "B", "B", "B", "B", "B", "B", "B", "B", "B", "B", "B", "B", "B", "B", "Ru", "Ru", "Ru", "B", "Ru", "Ru", "Ru", "Ru", "Ru", "Ru", "Ru", "B", "B", "B", "B", "B", "S", "S", "S", "S", "S", "S", "Cd", "Cd", "Cd", "Cd", "S", "S", "S", "S", "S", "S", "Cd", "Cd", "Cd", "Cd", "Cd", "Cd", "S", "S", "S", "S", "S", "S", "Cd", "Cd", "Cd", "Cd", "Cd", "Cd", "S", "S", "S", "S", "S", "S", "Cd", "Cd", "Cd", "Cd", "Cd", "Cd", "S", "S", "S", "S", "S", "S", "Cd", "Cd", "Cd", "Cd", "Cd", "Cd", "S", "S", "S", "S", "S", "S", "Cd", "Cd", "Cd", "Cd", "Cd", "Cd", "S", "S", "S", "S", "S", "S", "Cd", "Cd", "Cd", "Cd", "Cd", "Cd", "S", "S", "S", "S", "S", "S", "B", "B", "B", "B", "B", "Ru", "Ru", "Ru", "Ru", "Ru", "Ru", "Ru", "Ru", "Ru", "Ru", "B", "B", "B", "B", "B", "B", "B", "B", "B", "B", "B", "B", "B", "B", "B", "B", "B", "B", "B", "B", "Ru", "Ru", "Ru", "Ru", "Ru", "Ru", "Ru", "Ru", "Ru", "Ru", "B", "B", "B", "B", "B", "B", "B", "B", "B", "B", "B", "B", "B", "B", "B", "B", "B", "B", "B", "B", "Ru", "Ru", "Ru", "Ru", "Ru", "Ru", "Ru", "Ru", "Ru", "Ru", "B", "B", "B", "B", "B", "B", "B", "B", "B", "B", "B", "B", "B", "B", "B", "B", "B", "B", "B", "B", "Ru", "Ru", "Ru", "Ru", "Ru"], "cartesian_positions_angstrom": [[-3.701, -3.536, -16.759], [-1.631, -5.698, -16.752], [-5.771, -1.361, -16.742], [0.476, -7.871, -16.72], [-5.762, -10.043, -16.716], [-3.611, -1.351, -16.489], [0.512, -5.672, -16.5], [-1.537, -3.49, -16.486], [-5.703, -7.806, -16.467], [-3.596, -9.98, -16.427], [-5.105, -4.988, -15.805], [-7.192, -2.834, -15.812], [-0.892, -9.392, -15.768], [-3.015, -7.153, -15.762], [-0.87, -0.695, -15.767], [-2.667, -0.368, -15.331], [-6.897, -4.687, -15.336], [-4.784, -6.799, -15.261], [-0.612, -2.488, -15.237], [-2.679, -8.95, -15.17], [-6.231, -1.828, -14.57], [-6.175, -10.512, -14.499], [0.047, -8.352, -14.498], [-4.071, -4.007, -14.501], [-2.0, -3.991, -14.498], [-6.175, -8.359, -14.466], [0.046, -6.191, -14.463], [-2.03, -6.121, -14.408], [-4.066, -1.863, -14.424], [-4.049, -10.568, -14.427], [-3.487, -7.484, -13.79], [-1.233, -9.922, -13.749], [-5.587, -5.328, -13.772], [-7.566, -3.338, -13.765], [-1.368, -1.08, -13.707], [-5.447, -3.187, -13.683], [-1.343, -7.65, -13.517], [-3.337, -5.314, -13.415], [-7.503, -1.076, -13.416], [0.894, -9.663, -13.379], [0.709, -5.315, -12.4], [-3.335, -1.043, -12.381], [-6.483, -8.682, -12.088], [-6.434, -0.314, -12.056], [-1.934, -8.398, -11.925], [-4.11, -5.782, -11.852], [-1.733, -3.522, -11.788], [-6.015, -2.821, -11.325], [-0.584, -0.339, -11.127], [0.128, -7.341, -10.864], [-2.042, -3.594, -9.202], [-4.186, -0.002, -9.038], [-6.164, -3.542, -8.959], [-4.166, -7.269, -8.94], [-0.115, -0.066, -8.733], [-0.021, -7.175, -8.467], [-4.077, -4.927, -8.13], [0.007, -4.648, -8.079], [-6.18, -1.104, -8.049], [-2.215, -8.538, -8.054], [-6.148, -8.413, -8.035], [-2.294, -1.25, -8.035], [-6.256, -8.427, -5.5], [0.0, -4.816, -5.5], [-2.085, -8.427, -5.5], [-4.17, -4.816, -5.5], [-6.256, -1.204, -5.5], [-2.085, -1.204, -5.5], [-4.17, -7.223, -4.666], [-6.256, -3.612, -4.666], [0.0, -7.223, -4.666], [-2.085, -3.612, -4.666], [-2.085, -10.835, -4.666], [0.0, 0.0, -4.666], [-4.17, -7.223, -2.112], [-6.256, -3.612, -2.112], [0.0, -7.223, -2.112], [-2.085, -3.612, -2.112], [-2.085, -10.835, -2.112], [0.0, 0.0, -2.112], [-6.256, -8.427, -1.277], [0.0, -4.816, -1.277], [-2.085, -8.427, -1.277], [-4.17, -4.816, -1.277], [-6.256, -1.204, -1.277], [-2.085, -1.204, -1.277], [-6.256, -8.427, 1.277], [0.0, -4.816, 1.277], [-2.085, -8.427, 1.277], [-4.17, -4.816, 1.277], [-6.256, -1.204, 1.277], [-2.085, -1.204, 1.277], [-4.17, -7.223, 2.112], [-6.256, -3.612, 2.112], [0.0, -7.223, 2.112], [-2.085, -3.612, 2.112], [-2.085, -10.835, 2.112], [0.0, 0.0, 2.112], [-4.17, -7.223, 4.666], [-6.256, -3.612, 4.666], [0.0, -7.223, 4.666], [-2.085, -3.612, 4.666], [-2.085, -10.835, 4.666], [0.0, 0.0, 4.666], [-6.256, -8.427, 5.5], [0.0, -4.816, 5.5], [-2.085, -8.427, 5.5], [-4.17, -4.816, 5.5], [-6.256, -1.204, 5.5], [-2.085, -1.204, 5.5], [-4.044, -4.822, 7.986], [-6.275, -8.413, 8.018], [-6.307, -1.242, 8.072], [-2.302, -1.216, 8.087], [-2.026, -8.41, 8.114], [-0.02, -4.778, 8.12], [-0.131, -0.068, 8.56], [-6.203, -3.692, 8.793], [-4.205, -7.184, 8.81], [0.04, -7.184, 8.984], [-2.24, -10.756, 9.056], [-2.07, -3.563, 9.067], [-4.748, -3.879, 10.987], [1.801, -10.299, 11.07], [-3.836, -7.741, 11.23], [0.991, -6.696, 11.442], [-4.996, -0.295, 11.58], [-1.543, -3.048, 11.67], [-3.036, -6.72, 12.507], [-0.937, -0.134, 12.619], [-5.16, -4.557, 12.629], [-7.167, -2.311, 12.908], [-0.994, -8.826, 12.812], [-2.938, -4.522, 12.861], [-5.08, -2.344, 12.874], [1.079, -8.691, 12.877], [-7.096, -0.186, 12.896], [-0.853, -6.703, 12.927], [-0.257, -3.651, 13.537], [-2.288, -1.61, 13.509], [-2.269, -10.217, 13.594], [-6.52, -5.881, 13.579], [-4.425, -8.065, 13.585], [-0.199, -10.281, 13.589], [-4.388, -5.939, 13.612], [-6.468, -3.801, 13.638], [-2.347, -8.048, 13.673], [-0.212, -1.495, 13.68], [-5.85, -9.583, 14.338], [-1.632, -5.271, 14.389], [-3.73, -3.094, 14.362], [0.45, -7.395, 14.466], [-5.779, -0.913, 14.46], [-3.426, -4.94, 14.881], [0.74, -9.208, 14.911], [-5.502, -2.714, 14.923], [-7.553, -0.536, 14.932], [-1.369, -7.046, 14.95], [-2.777, -2.088, 15.566], [-0.706, -4.249, 15.594], [-4.895, -8.586, 15.588], [1.369, -6.389, 15.615], [-2.78, -10.742, 15.626], [-4.83, -6.388, 15.851], [-0.598, -10.764, 15.842], [-6.906, -4.191, 15.867], [-2.735, -8.523, 15.884], [-0.628, -2.038, 15.88], [-4.151, -3.514, 16.449], [-6.225, -1.313, 16.524], [-2.092, -5.646, 16.474], [2.077, -9.982, 16.465], [-0.01, -7.803, 16.505], [-4.088, -1.31, 16.706], [-4.103, -9.956, 16.721], [-2.007, -3.457, 16.708], [-6.194, -7.797, 16.72], [0.057, -5.616, 16.731], [-5.555, -4.986, 17.404], [0.71, -2.803, 17.424], [-3.475, -7.138, 17.422], [-1.369, -0.652, 17.414], [-1.378, -9.327, 17.405], [1.02, -4.603, 17.939], [-1.059, -2.449, 17.932], [-5.231, -6.779, 17.924], [-3.136, -0.277, 17.919], [-3.143, -8.939, 17.945], [-4.601, -3.979, 18.623], [-6.689, -1.805, 18.646], [-2.515, -6.144, 18.637], [1.659, -10.474, 18.635], [-0.43, -8.312, 18.645], [-0.365, -6.119, 18.89], [-2.45, -3.951, 18.874], [1.728, -8.288, 18.882], [-4.536, -1.78, 18.866], [-4.533, -10.443, 18.888], [-5.974, -5.389, 19.488], [0.279, -3.213, 19.498], [-3.89, -7.545, 19.501], [-1.807, -1.049, 19.481], [-1.801, -9.714, 19.5], [-5.91, -3.191, 19.725], [0.344, -1.016, 19.742], [-3.828, -5.353, 19.73], [0.353, -9.69, 19.737], [-1.74, -7.525, 19.751], [0.971, -6.898, 20.45], [-1.121, -4.724, 20.439], [-5.27, -9.044, 20.461], [-3.196, -2.554, 20.428], [-5.27, -0.38, 20.439], [-0.797, -6.515, 20.973], [-2.882, -4.35, 20.949], [1.301, -8.687, 20.966], [-4.96, -2.184, 20.946], [-7.033, -0.005, 20.966], [-6.42, -5.874, 21.654], [-0.172, -3.694, 21.653], [-4.314, -8.028, 21.682], [-2.236, -1.542, 21.642], [-2.229, -10.198, 21.665], [-2.157, -8.014, 21.922], [-4.28, -5.814, 21.887], [-0.069, -10.199, 21.883], [-6.379, -3.659, 21.867], [-0.089, -1.483, 21.892]]}}, {"contact_face": "(001)", "contact_strains_percent": [2.9, -3.8], "area_angstrom2": 105.4, "formula": "B97Cd49Ru62S55", "electron_barrier_eV": -0.2, "hole_barrier_eV": 2.36, "interface_energy_J_per_m2": 1.48, "rough_electron_barrier_at_the_opposite_face_eV": 0.25, "k_mesh": [4, 4, 1], "largest_force_eV_per_angstrom": 0.102, "relaxation_settled": true, "thickest_mixed_layer_angstrom": 0.0, "contact_atoms": 159, "contact_atoms_over_3.6_angstrom_from_the_semiconductors": 99, "structure_from_the_learned_potential": {"lattice_angstrom": [[-2.085, 10.835, 0.0], [-8.341, -7.223, 0.0], [0.738, 5.073, 38.508]], "species": ["B", "B", "B", "B", "B", "B", "B", "B", "B", "B", "B", "B", "B", "B", "B", "B", "B", "B", "B", "B", "B", "B", "B", "B", "B", "B", "B", "B", "B", "B", "B", "B", "Ru", "Ru", "Ru", "Ru", "Ru", "Ru", "Ru", "Ru", "B", "Ru", "Ru", "Ru", "Ru", "Ru", "Ru", "Cd", "S", "S", "S", "S", "S", "Cd", "Cd", "Cd", "Cd", "Cd", "Cd", "S", "S", "S", "S", "S", "S", "S", "Cd", "Cd", "Cd", "Cd", "Cd", "Cd", "Cd", "S", "S", "S", "S", "S", "S", "S", "Cd", "Cd", "Cd", "Cd", "Cd", "Cd", "Cd", "S", "S", "S", "S", "S", "S", "S", "Cd", "Cd", "Cd", "Cd", "Cd", "Cd", "Cd", "S", "S", "S", "S", "S", "S", "S", "Cd", "Cd", "Cd", "Cd", "Cd", "Cd", "Cd", "S", "S", "S", "S", "S", "S", "S", "Cd", "Cd", "Cd", "Cd", "Cd", "Cd", "Cd", "S", "S", "S", "S", "S", "S", "S", "Cd", "Cd", "Cd", "Cd", "Cd", "Cd", "Cd", "S", "S", "S", "S", "S", "S", "S", "S", "Ru", "Ru", "Ru", "Ru", "Ru", "Ru", "Ru", "Ru", "Ru", "Ru", "Ru", "Ru", "Ru", "Ru", "Ru", "Ru", "B", "B", "B", "B", "B", "B", "B", "B", "B", "B", "B", "B", "B", "B", "B", "B", "B", "B", "B", "B", "B", "B", "B", "B", "B", "B", "B", "B", "B", "B", "B", "B", "Ru", "Ru", "Ru", "Ru", "Ru", "Ru", "Ru", "Ru", "Ru", "Ru", "Ru", "Ru", "Ru", "Ru", "Ru", "Ru", "B", "B", "B", "B", "B", "B", "B", "B", "B", "B", "B", "B", "B", "B", "B", "B", "B", "B", "B", "B", "B", "B", "B", "B", "B", "B", "B", "B", "B", "B", "B", "B", "Ru", "Ru", "Ru", "Ru", "Ru", "Ru", "Ru", "Ru", "Ru", "Ru", "Ru", "Ru", "Ru", "Ru", "Ru", "Ru"], "cartesian_positions_angstrom": [[-5.411, -2.075, -16.133], [-7.492, -3.87, -16.129], [-7.341, 0.151, -16.14], [-3.173, 3.765, -16.123], [-3.327, -0.272, -16.111], [-1.102, 5.572, -16.12], [-8.563, 1.554, -16.128], [-5.253, 1.961, -16.124], [-1.247, 1.543, -16.113], [-6.472, 3.344, -16.126], [-0.043, 0.143, -16.111], [-6.271, -5.272, -16.11], [-2.135, -1.687, -16.092], [-2.323, 6.952, -16.101], [-4.374, 5.18, -16.1], [-4.199, -3.466, -16.077], [-5.784, 4.658, -15.033], [-5.962, 0.624, -15.022], [-8.87, -4.338, -15.004], [-6.852, -2.572, -14.993], [-1.627, 8.264, -15.0], [-8.004, -1.144, -14.99], [-4.71, -0.728, -14.987], [-2.665, 1.04, -14.979], [-3.843, 2.463, -14.98], [-1.808, 4.239, -14.979], [-2.814, 9.67, -14.973], [-9.068, 4.248, -14.971], [-7.889, 2.871, -14.972], [-3.734, 6.52, -14.944], [-4.877, 7.796, -14.934], [-6.93, 6.027, -14.938], [-7.952, 0.854, -14.221], [-6.873, -4.582, -14.209], [-2.714, -0.974, -14.165], [-3.798, 4.459, -14.181], [-4.882, -2.685, -14.18], [-0.668, 0.9, -14.162], [-1.655, 6.242, -14.164], [-5.85, 2.622, -14.165], [-6.609, 4.924, -13.498], [-2.071, 9.074, -13.175], [-5.4, -0.036, -13.098], [-1.124, 3.551, -13.083], [-7.44, -1.867, -13.065], [-3.277, 1.764, -13.046], [-8.358, 3.667, -13.054], [-4.158, 7.728, -12.255], [-5.18, 5.428, -12.232], [-1.257, 1.579, -11.97], [-1.112, 5.575, -11.962], [-5.294, 1.925, -11.961], [-5.448, -2.038, -11.957], [-8.183, 0.852, -11.525], [-6.757, -4.547, -11.508], [-3.113, -0.534, -11.394], [-3.213, 3.883, -11.188], [-9.978, 3.262, -10.871], [-6.998, 3.867, -10.798], [-4.151, 7.203, -9.165], [-4.073, -0.118, -9.031], [-8.267, 0.031, -9.05], [-6.302, -3.735, -9.046], [-2.194, 3.678, -8.893], [-6.164, 3.62, -8.531], [-0.017, -0.023, -8.497], [-6.236, -1.28, -8.148], [-2.109, 6.139, -8.085], [-8.398, -4.731, -8.038], [-6.178, 6.154, -8.045], [-4.073, 2.209, -8.018], [-2.118, -1.41, -8.005], [-8.273, 2.303, -7.959], [-8.341, -4.816, -5.5], [-2.085, 6.019, -5.5], [-6.256, -1.204, -5.5], [-8.341, 2.408, -5.5], [-2.085, -1.204, -5.5], [-4.17, 2.408, -5.5], [-6.256, 6.019, -5.5], [-6.256, -3.612, -4.666], [-8.341, 0.0, -4.666], [-4.17, 0.0, -4.666], [-6.256, 3.612, -4.666], [0.0, 0.0, -4.666], [-2.085, 3.612, -4.666], [-4.17, 7.223, -4.666], [-6.256, -3.612, -2.112], [-8.341, 0.0, -2.112], [-4.17, 0.0, -2.112], [-6.256, 3.612, -2.112], [0.0, 0.0, -2.112], [-2.085, 3.612, -2.112], [-4.17, 7.223, -2.112], [-8.341, -4.816, -1.277], [-2.085, 6.019, -1.277], [-6.256, -1.204, -1.277], [-8.341, 2.408, -1.277], [-2.085, -1.204, -1.277], [-4.17, 2.408, -1.277], [-6.256, 6.019, -1.277], [-8.341, -4.816, 1.277], [-2.085, 6.019, 1.277], [-6.256, -1.204, 1.277], [-8.341, 2.408, 1.277], [-2.085, -1.204, 1.277], [-4.17, 2.408, 1.277], [-6.256, 6.019, 1.277], [-6.256, -3.612, 2.112], [-8.341, 0.0, 2.112], [-4.17, 0.0, 2.112], [-6.256, 3.612, 2.112], [0.0, 0.0, 2.112], [-2.085, 3.612, 2.112], [-4.17, 7.223, 2.112], [-6.256, -3.612, 4.666], [-8.341, 0.0, 4.666], [-4.17, 0.0, 4.666], [-6.256, 3.612, 4.666], [0.0, 0.0, 4.666], [-2.085, 3.612, 4.666], [-4.17, 7.223, 4.666], [-8.341, -4.816, 5.5], [-2.085, 6.019, 5.5], [-6.256, -1.204, 5.5], [-8.341, 2.408, 5.5], [-2.085, -1.204, 5.5], [-4.17, 2.408, 5.5], [-6.256, 6.019, 5.5], [-8.35, 2.448, 8.046], [-2.084, -1.25, 8.065], [-6.295, -1.2, 8.068], [-8.362, -4.762, 8.073], [-2.078, 5.905, 8.079], [-6.272, 6.028, 8.089], [-4.096, 2.454, 8.091], [-4.179, 0.001, 8.68], [-8.416, 0.013, 8.724], [-0.008, 0.036, 8.758], [-4.154, 7.152, 8.821], [-6.2, 3.603, 8.856], [-6.287, -3.606, 8.964], [-2.042, 3.585, 9.264], [-0.805, 0.619, 11.235], [-3.998, 4.272, 11.241], [-3.159, 7.602, 11.25], [-8.311, -3.219, 11.244], [-4.986, -2.945, 11.256], [-7.321, 3.976, 11.261], [-8.095, 0.634, 11.267], [-4.217, 0.378, 11.276], [-1.988, 4.124, 12.351], [-9.288, 4.145, 12.434], [-7.201, 5.928, 12.432], [-5.113, 7.712, 12.437], [-4.083, 2.331, 12.438], [-3.036, 9.535, 12.447], [-6.157, 0.516, 12.453], [-8.242, -1.303, 12.456], [-2.554, 6.872, 13.46], [-7.759, -3.964, 13.457], [-3.593, -0.349, 13.467], [-4.558, 4.972, 13.461], [-6.72, 3.257, 13.466], [-1.421, 1.353, 13.465], [-5.6, -2.251, 13.466], [-8.727, 1.353, 13.472], [-1.411, 3.4, 14.272], [-2.567, 4.831, 14.279], [-8.706, 3.389, 14.312], [-3.61, -2.379, 14.312], [-7.783, -5.991, 14.315], [-6.563, 5.245, 14.312], [-3.438, 1.635, 14.315], [-4.533, 7.001, 14.318], [-5.756, -4.232, 14.315], [-2.395, 8.854, 14.323], [-5.577, -0.224, 14.326], [-1.584, -0.62, 14.323], [-6.742, 1.237, 14.328], [-4.715, 2.993, 14.321], [-7.604, -1.981, 14.326], [-8.886, -0.619, 14.329], [-1.921, 6.131, 15.424], [-2.06, 2.103, 15.419], [-8.336, -3.311, 15.423], [-3.984, 4.324, 15.426], [-2.957, -1.086, 15.432], [-5.03, -2.902, 15.431], [-7.13, -4.697, 15.428], [-7.289, 3.916, 15.431], [-0.86, 0.71, 15.431], [-3.118, 7.524, 15.434], [-9.361, 2.098, 15.435], [-4.159, 0.306, 15.435], [-8.159, 0.708, 15.44], [-6.086, 2.529, 15.436], [-5.191, 5.709, 15.432], [-6.233, -1.515, 15.436], [-8.246, -1.301, 16.278], [-1.988, 4.117, 16.259], [-9.286, 4.119, 16.275], [-4.069, 2.314, 16.274], [-3.03, 9.535, 16.279], [-6.158, 0.507, 16.281], [-5.116, 7.731, 16.275], [-7.201, 5.925, 16.272], [-7.733, -4.011, 17.507], [-1.476, 1.404, 17.508], [-8.775, 1.404, 17.516], [-3.561, -0.402, 17.511], [-2.519, 6.822, 17.513], [-5.647, -2.206, 17.512], [-4.603, 5.015, 17.51], [-6.691, 3.21, 17.513], [-8.855, -0.608, 18.354], [-2.595, 4.807, 18.348], [-7.81, -6.024, 18.347], [-4.682, 3.003, 18.351], [-1.556, -0.609, 18.35], [-6.768, 1.197, 18.356], [-3.64, -2.414, 18.349], [-5.727, -4.219, 18.346], [-7.649, -2.001, 18.352], [-1.392, 3.418, 18.345], [-8.691, 3.417, 18.353], [-3.476, 1.61, 18.347], [-2.435, 8.834, 18.356], [-5.561, -0.196, 18.352], [-4.518, 7.028, 18.351], [-6.605, 5.223, 18.349], [-1.915, 6.126, 19.477], [-3.996, 4.32, 19.468], [-0.87, 0.709, 19.47], [-6.083, 2.517, 19.472], [-2.955, -1.096, 19.471], [-8.169, 0.709, 19.477], [-5.04, -2.903, 19.469], [-7.128, -4.707, 19.468], [-8.334, -3.314, 19.47], [-2.078, 2.104, 19.472], [-9.375, 2.102, 19.476], [-4.161, 0.298, 19.471], [-3.118, 7.518, 19.478], [-6.248, -1.509, 19.473], [-5.203, 5.713, 19.471], [-7.292, 3.91, 19.472], [-8.25, -1.305, 20.316], [-1.994, 4.109, 20.317], [-9.297, 4.116, 20.312], [-4.077, 2.305, 20.312], [-3.039, 9.534, 20.319], [-6.159, 0.501, 20.316], [-5.123, 7.726, 20.31], [-7.21, 5.922, 20.309], [-7.746, -4.011, 21.536], [-1.482, 1.405, 21.517], [-8.774, 1.41, 21.55], [-3.558, -0.393, 21.527], [-2.513, 6.824, 21.556], [-5.651, -2.204, 21.54], [-4.59, 5.013, 21.54], [-6.691, 3.217, 21.542]]}, "structure_relaxed_in_r2scan": {"lattice_angstrom": [[-2.085, 10.835, 0.0], [-8.341, -7.223, 0.0], [0.742, 5.057, 38.562]], "species": ["B", "B", "B", "B", "B", "B", "B", "B", "B", "B", "B", "B", "B", "B", "B", "B", "B", "B", "B", "B", "B", "B", "B", "B", "B", "B", "B", "B", "B", "B", "B", "B", "Ru", "Ru", "Ru", "Ru", "Ru", "Ru", "Ru", "Ru", "B", "Ru", "Ru", "Ru", "Ru", "Ru", "Ru", "Cd", "S", "S", "S", "S", "S", "Cd", "Cd", "Cd", "Cd", "Cd", "Cd", "S", "S", "S", "S", "S", "S", "S", "Cd", "Cd", "Cd", "Cd", "Cd", "Cd", "Cd", "S", "S", "S", "S", "S", "S", "S", "Cd", "Cd", "Cd", "Cd", "Cd", "Cd", "Cd", "S", "S", "S", "S", "S", "S", "S", "Cd", "Cd", "Cd", "Cd", "Cd", "Cd", "Cd", "S", "S", "S", "S", "S", "S", "S", "Cd", "Cd", "Cd", "Cd", "Cd", "Cd", "Cd", "S", "S", "S", "S", "S", "S", "S", "Cd", "Cd", "Cd", "Cd", "Cd", "Cd", "Cd", "S", "S", "S", "S", "S", "S", "S", "Cd", "Cd", "Cd", "Cd", "Cd", "Cd", "Cd", "S", "S", "S", "S", "S", "S", "S", "S", "Ru", "Ru", "Ru", "Ru", "Ru", "Ru", "Ru", "Ru", "Ru", "Ru", "Ru", "Ru", "Ru", "Ru", "Ru", "Ru", "B", "B", "B", "B", "B", "B", "B", "B", "B", "B", "B", "B", "B", "B", "B", "B", "B", "B", "B", "B", "B", "B", "B", "B", "B", "B", "B", "B", "B", "B", "B", "B", "Ru", "Ru", "Ru", "Ru", "Ru", "Ru", "Ru", "Ru", "Ru", "Ru", "Ru", "Ru", "Ru", "Ru", "Ru", "Ru", "B", "B", "B", "B", "B", "B", "B", "B", "B", "B", "B", "B", "B", "B", "B", "B", "B", "B", "B", "B", "B", "B", "B", "B", "B", "B", "B", "B", "B", "B", "B", "B", "Ru", "Ru", "Ru", "Ru", "Ru", "Ru", "Ru", "Ru", "Ru", "Ru", "Ru", "Ru", "Ru", "Ru", "Ru", "Ru"], "cartesian_positions_angstrom": [[-5.415, -2.053, -16.204], [-7.484, -3.846, -16.198], [-7.34, 0.168, -16.205], [-3.179, 3.795, -16.166], [-3.325, -0.256, -16.171], [-1.1, 5.595, -16.187], [-8.564, 1.576, -16.186], [-5.262, 1.993, -16.182], [-1.242, 1.553, -16.18], [-6.474, 3.371, -16.17], [-0.044, 0.166, -16.153], [-6.266, -5.259, -16.165], [-2.137, -1.672, -16.137], [-2.326, 6.96, -16.138], [-4.364, 5.21, -16.139], [-4.202, -3.431, -16.109], [-5.763, 4.69, -15.065], [-5.965, 0.638, -15.091], [-8.867, -4.319, -15.078], [-6.864, -2.556, -15.063], [-1.615, 8.27, -15.043], [-7.992, -1.127, -15.059], [-4.708, -0.692, -15.056], [-2.662, 1.066, -15.044], [-3.846, 2.478, -15.037], [-1.803, 4.256, -15.053], [-2.833, 9.68, -14.995], [-9.055, 4.282, -15.011], [-7.898, 2.876, -15.01], [-3.746, 6.54, -14.966], [-4.881, 7.809, -14.956], [-6.92, 6.053, -14.95], [-7.942, 0.862, -14.31], [-6.878, -4.56, -14.294], [-2.726, -0.931, -14.243], [-3.776, 4.479, -14.226], [-4.917, -2.624, -14.235], [-0.672, 0.94, -14.206], [-1.614, 6.228, -14.202], [-5.86, 2.64, -14.212], [-6.575, 4.897, -13.526], [-1.943, 9.157, -13.245], [-5.421, -0.028, -13.175], [-1.109, 3.585, -13.17], [-7.434, -1.848, -13.142], [-3.258, 1.764, -13.101], [-8.347, 3.707, -13.087], [-4.042, 7.721, -12.422], [-5.174, 5.442, -12.253], [-1.268, 1.653, -11.99], [-1.083, 5.558, -11.963], [-5.242, 1.889, -11.97], [-5.447, -2.033, -11.974], [-8.135, 0.807, -11.555], [-6.705, -4.544, -11.553], [-3.131, -0.564, -11.427], [-3.199, 3.875, -11.248], [-9.929, 3.345, -10.904], [-6.941, 3.869, -10.841], [-4.167, 7.173, -9.134], [-4.078, -0.127, -9.015], [-8.277, 0.032, -9.023], [-6.31, -3.748, -9.037], [-2.193, 3.664, -8.913], [-6.183, 3.592, -8.534], [-0.061, -0.047, -8.533], [-6.24, -1.29, -8.174], [-2.113, 6.122, -8.101], [-8.407, -4.76, -8.054], [-6.193, 6.121, -8.058], [-4.077, 2.213, -8.034], [-2.143, -1.436, -8.009], [-8.314, 2.316, -7.975], [-8.341, -4.816, -5.5], [-2.085, 6.019, -5.5], [-6.256, -1.204, -5.5], [-8.341, 2.408, -5.5], [-2.085, -1.204, -5.5], [-4.17, 2.408, -5.5], [-6.256, 6.019, -5.5], [-6.256, -3.612, -4.666], [-8.341, 0.0, -4.666], [-4.17, 0.0, -4.666], [-6.256, 3.612, -4.666], [0.0, 0.0, -4.666], [-2.085, 3.612, -4.666], [-4.17, 7.223, -4.666], [-6.256, -3.612, -2.112], [-8.341, 0.0, -2.112], [-4.17, 0.0, -2.112], [-6.256, 3.612, -2.112], [0.0, 0.0, -2.112], [-2.085, 3.612, -2.112], [-4.17, 7.223, -2.112], [-8.341, -4.816, -1.277], [-2.085, 6.019, -1.277], [-6.256, -1.204, -1.277], [-8.341, 2.408, -1.277], [-2.085, -1.204, -1.277], [-4.17, 2.408, -1.277], [-6.256, 6.019, -1.277], [-8.341, -4.816, 1.277], [-2.085, 6.019, 1.277], [-6.256, -1.204, 1.277], [-8.341, 2.408, 1.277], [-2.085, -1.204, 1.277], [-4.17, 2.408, 1.277], [-6.256, 6.019, 1.277], [-6.256, -3.612, 2.112], [-8.341, 0.0, 2.112], [-4.17, 0.0, 2.112], [-6.256, 3.612, 2.112], [0.0, 0.0, 2.112], [-2.085, 3.612, 2.112], [-4.17, 7.223, 2.112], [-6.256, -3.612, 4.666], [-8.341, 0.0, 4.666], [-4.17, 0.0, 4.666], [-6.256, 3.612, 4.666], [0.0, 0.0, 4.666], [-2.085, 3.612, 4.666], [-4.17, 7.223, 4.666], [-8.341, -4.816, 5.5], [-2.085, 6.019, 5.5], [-6.256, -1.204, 5.5], [-8.341, 2.408, 5.5], [-2.085, -1.204, 5.5], [-4.17, 2.408, 5.5], [-6.256, 6.019, 5.5], [-8.331, 2.457, 8.035], [-2.08, -1.259, 8.049], [-6.296, -1.202, 8.056], [-8.365, -4.759, 8.051], [-2.095, 5.914, 8.06], [-6.291, 6.017, 8.072], [-4.083, 2.447, 8.078], [-4.172, -0.006, 8.693], [-8.425, 0.015, 8.704], [-0.006, 0.041, 8.727], [-4.182, 7.14, 8.846], [-6.171, 3.599, 8.897], [-6.3, -3.608, 8.98], [-2.03, 3.595, 9.286], [-0.776, 0.584, 11.239], [-3.989, 4.228, 11.25], [-3.178, 7.634, 11.246], [-8.329, -3.187, 11.243], [-4.958, -2.986, 11.246], [-7.341, 4.002, 11.258], [-8.075, 0.603, 11.253], [-4.231, 0.397, 11.269], [-1.987, 4.087, 12.352], [-9.278, 4.112, 12.447], [-7.223, 5.93, 12.446], [-5.118, 7.727, 12.442], [-4.137, 2.327, 12.46], [-3.037, 9.53, 12.459], [-6.162, 0.497, 12.457], [-8.24, -1.305, 12.462], [-2.567, 6.883, 13.475], [-7.761, -3.947, 13.473], [-3.606, -0.334, 13.474], [-4.562, 4.959, 13.476], [-6.735, 3.272, 13.474], [-1.418, 1.348, 13.475], [-5.593, -2.267, 13.469], [-8.723, 1.342, 13.473], [-1.418, 3.407, 14.279], [-2.567, 4.819, 14.277], [-8.718, 3.394, 14.321], [-3.612, -2.385, 14.313], [-7.788, -5.995, 14.317], [-6.569, 5.249, 14.315], [-3.447, 1.645, 14.317], [-4.543, 7.008, 14.318], [-5.756, -4.236, 14.327], [-2.409, 8.854, 14.333], [-5.582, -0.219, 14.329], [-1.583, -0.625, 14.327], [-6.747, 1.226, 14.326], [-4.718, 2.998, 14.341], [-7.613, -1.981, 14.331], [-8.89, -0.632, 14.326], [-1.936, 6.131, 15.417], [-2.061, 2.098, 15.411], [-8.336, -3.318, 15.443], [-3.987, 4.329, 15.445], [-2.968, -1.077, 15.429], [-5.037, -2.901, 15.448], [-7.142, -4.697, 15.429], [-7.294, 3.911, 15.448], [-0.872, 0.712, 15.446], [-3.12, 7.515, 15.452], [-9.364, 2.088, 15.429], [-4.159, 0.303, 15.45], [-8.172, 0.706, 15.45], [-6.1, 2.529, 15.436], [-5.185, 5.711, 15.426], [-6.232, -1.521, 15.429], [-8.255, -1.302, 16.276], [-1.99, 4.111, 16.258], [-9.294, 4.112, 16.275], [-4.08, 2.312, 16.28], [-3.042, 9.535, 16.279], [-6.165, 0.505, 16.274], [-5.128, 7.738, 16.272], [-7.204, 5.916, 16.272], [-7.716, -4.027, 17.517], [-1.485, 1.418, 17.517], [-8.78, 1.42, 17.519], [-3.547, -0.408, 17.519], [-2.498, 6.808, 17.522], [-5.655, -2.193, 17.517], [-4.611, 5.032, 17.513], [-6.677, 3.202, 17.516], [-8.843, -0.613, 18.363], [-2.587, 4.804, 18.351], [-7.814, -6.026, 18.355], [-4.674, 3.01, 18.355], [-1.548, -0.608, 18.358], [-6.769, 1.19, 18.354], [-3.638, -2.414, 18.353], [-5.721, -4.215, 18.352], [-7.655, -2.003, 18.354], [-1.39, 3.426, 18.35], [-8.695, 3.426, 18.356], [-3.478, 1.612, 18.356], [-2.444, 8.835, 18.356], [-5.56, -0.189, 18.354], [-4.521, 7.045, 18.358], [-6.608, 5.227, 18.349], [-1.914, 6.133, 19.489], [-3.999, 4.33, 19.466], [-0.877, 0.714, 19.478], [-6.082, 2.516, 19.474], [-2.956, -1.088, 19.487], [-8.175, 0.714, 19.473], [-5.047, -2.897, 19.472], [-7.129, -4.707, 19.49], [-8.327, -3.324, 19.477], [-2.079, 2.104, 19.487], [-9.373, 2.1, 19.482], [-4.154, 0.297, 19.476], [-3.112, 7.508, 19.475], [-6.245, -1.509, 19.483], [-5.198, 5.72, 19.475], [-7.289, 3.908, 19.464], [-8.243, -1.311, 20.318], [-1.995, 4.112, 20.323], [-9.301, 4.114, 20.315], [-4.082, 2.312, 20.313], [-3.033, 9.53, 20.326], [-6.162, 0.503, 20.319], [-5.131, 7.739, 20.316], [-7.207, 5.917, 20.312], [-7.736, -4.005, 21.562], [-1.471, 1.411, 21.547], [-8.768, 1.41, 21.553], [-3.558, -0.384, 21.559], [-2.51, 6.836, 21.572], [-5.646, -2.208, 21.552], [-4.578, 5.021, 21.536], [-6.689, 3.223, 21.53]]}}, {"contact_face": "(001)", "contact_strains_percent": [1.8, -4.8], "area_angstrom2": 90.4, "formula": "B84Cd41Ru56S48", "electron_barrier_eV": -0.33, "hole_barrier_eV": 2.5, "interface_energy_J_per_m2": 1.57, "rough_electron_barrier_at_the_opposite_face_eV": 0.58, "k_mesh": [4, 2, 1], "largest_force_eV_per_angstrom": 0.085, "relaxation_settled": true, "thickest_mixed_layer_angstrom": 0.0, "contact_atoms": 140, "contact_atoms_over_3.6_angstrom_from_the_semiconductors": 88, "structure_from_the_learned_potential": {"lattice_angstrom": [[0.0, 7.223, 0.0], [-12.511, 0.0, 0.0], [-0.625, 1.208, 38.691]], "species": ["B", "B", "B", "B", "B", "B", "B", "B", "B", "B", "B", "B", "B", "B", "B", "B", "B", "B", "B", "B", "B", "B", "B", "B", "B", "B", "B", "B", "Ru", "Ru", "Ru", "Ru", "Ru", "Ru", "Ru", "Ru", "Ru", "Ru", "Ru", "Ru", "Ru", "Ru", "S", "S", "S", "S", "S", "S", "Cd", "Cd", "Cd", "Cd", "S", "S", "S", "S", "S", "S", "Cd", "Cd", "Cd", "Cd", "Cd", "Cd", "S", "S", "S", "S", "S", "S", "Cd", "Cd", "Cd", "Cd", "Cd", "Cd", "S", "S", "S", "S", "S", "S", "Cd", "Cd", "Cd", "Cd", "Cd", "Cd", "S", "S", "S", "S", "S", "S", "Cd", "Cd", "Cd", "Cd", "Cd", "Cd", "S", "S", "S", "S", "S", "S", "Cd", "Cd", "Cd", "Cd", "Cd", "Cd", "S", "S", "S", "S", "S", "S", "Cd", "Cd", "Cd", "Cd", "Cd", "Cd", "Cd", "S", "S", "S", "S", "S", "S", "Ru", "Ru", "Ru", "Ru", "Ru", "Ru", "Ru", "Ru", "Ru", "Ru", "Ru", "Ru", "Ru", "Ru", "B", "B", "B", "B", "B", "B", "B", "B", "B", "B", "B", "B", "B", "B", "B", "B", "B", "B", "B", "B", "B", "B", "B", "B", "B", "B", "B", "B", "Ru", "Ru", "Ru", "Ru", "Ru", "Ru", "Ru", "Ru", "Ru", "Ru", "Ru", "Ru", "Ru", "Ru", "B", "B", "B", "B", "B", "B", "B", "B", "B", "B", "B", "B", "B", "B", "B", "B", "B", "B", "B", "B", "B", "B", "B", "B", "B", "B", "B", "B", "Ru", "Ru", "Ru", "Ru", "Ru", "Ru", "Ru", "Ru", "Ru", "Ru", "Ru", "Ru", "Ru", "Ru"], "cartesian_positions_angstrom": [[-5.813, 1.062, -16.379], [-7.596, 3.116, -16.367], [-2.658, 0.169, -16.364], [-4.439, 2.25, -16.372], [-0.864, 5.343, -16.35], [-6.221, 4.323, -16.36], [-2.234, 4.156, -16.346], [-9.388, 5.185, -16.343], [-0.449, 2.087, -16.335], [-11.591, 3.274, -16.34], [-4.035, 6.212, -16.348], [-11.165, 0.036, -16.333], [-8.013, 6.363, -16.347], [-9.793, 1.224, -16.336], [-3.116, 1.531, -15.248], [-1.379, 6.75, -15.235], [-8.882, 3.775, -15.234], [-7.106, 1.739, -15.242], [-5.371, 6.91, -15.235], [-12.052, 4.643, -15.217], [-4.922, 3.655, -15.234], [-10.715, 5.891, -15.208], [-1.787, 2.785, -15.208], [-12.446, 0.673, -15.204], [-8.458, 0.522, -15.218], [-3.531, 4.798, -15.205], [-10.303, 2.637, -15.196], [-6.707, 5.702, -15.197], [-6.9, 3.713, -14.437], [-5.094, 1.676, -14.411], [-1.519, 4.783, -14.382], [-10.437, 0.663, -14.373], [-3.388, 6.772, -14.381], [-12.318, 2.655, -14.362], [-8.736, 5.74, -14.368], [-7.729, 1.058, -13.371], [-0.706, 0.122, -13.321], [-2.505, 2.122, -13.315], [-11.356, 5.264, -13.296], [-9.492, 3.237, -13.299], [-6.033, 6.397, -13.301], [-4.277, 4.222, -13.259], [-4.537, 2.157, -12.213], [-4.077, 6.226, -12.184], [-0.825, 5.38, -12.183], [-0.514, 2.091, -12.158], [-9.389, 5.168, -12.144], [-9.604, 1.334, -12.123], [-6.768, 3.939, -11.675], [-11.525, 7.177, -11.032], [-2.619, 3.838, -11.012], [-7.235, 7.049, -10.918], [-6.351, 3.603, -9.146], [-10.441, 3.572, -9.11], [-4.212, -0.004, -9.007], [-12.41, 7.206, -8.757], [-2.166, 3.625, -8.656], [-8.284, 7.193, -8.7], [-8.439, 2.471, -8.08], [-4.336, 2.305, -8.063], [-12.41, 2.476, -8.055], [-2.172, 6.148, -8.049], [-10.355, 5.794, -8.01], [-6.114, 5.919, -8.009], [-10.426, 6.019, -5.5], [-12.511, 2.408, -5.5], [-6.256, 6.019, -5.5], [-8.341, 2.408, -5.5], [-2.085, 6.019, -5.5], [-4.17, 2.408, -5.5], [-8.341, 0.0, -4.666], [-10.426, 3.612, -4.666], [-4.17, 0.0, -4.666], [-6.256, 3.612, -4.666], [0.0, 0.0, -4.666], [-2.085, 3.612, -4.666], [-8.341, 0.0, -2.112], [-10.426, 3.612, -2.112], [-4.17, 0.0, -2.112], [-6.256, 3.612, -2.112], [0.0, 0.0, -2.112], [-2.085, 3.612, -2.112], [-10.426, 6.019, -1.277], [-12.511, 2.408, -1.277], [-6.256, 6.019, -1.277], [-8.341, 2.408, -1.277], [-2.085, 6.019, -1.277], [-4.17, 2.408, -1.277], [-10.426, 6.019, 1.277], [-12.511, 2.408, 1.277], [-6.256, 6.019, 1.277], [-8.341, 2.408, 1.277], [-2.085, 6.019, 1.277], [-4.17, 2.408, 1.277], [-8.341, 0.0, 2.112], [-10.426, 3.612, 2.112], [-4.17, 0.0, 2.112], [-6.256, 3.612, 2.112], [0.0, 0.0, 2.112], [-2.085, 3.612, 2.112], [-8.341, 0.0, 4.666], [-10.426, 3.612, 4.666], [-4.17, 0.0, 4.666], [-6.256, 3.612, 4.666], [0.0, 0.0, 4.666], [-2.085, 3.612, 4.666], [-10.426, 6.019, 5.5], [-12.511, 2.408, 5.5], [-6.256, 6.019, 5.5], [-8.341, 2.408, 5.5], [-2.085, 6.019, 5.5], [-4.17, 2.408, 5.5], [-10.284, 6.153, 8.014], [-6.252, 6.157, 8.056], [-0.003, 2.37, 8.062], [-4.176, 2.314, 8.064], [-2.124, 6.06, 8.069], [-8.305, 2.417, 8.239], [-10.452, 3.735, 8.482], [-6.162, 3.722, 8.608], [-2.113, 3.6, 8.616], [-12.487, 7.143, 8.803], [-4.163, 7.178, 9.213], [-8.236, 6.424, 9.726], [-8.547, 2.058, 10.785], [-5.94, 0.916, 11.147], [-1.973, 0.702, 11.146], [-5.668, 4.802, 11.155], [-10.949, 3.797, 11.171], [-2.31, 4.037, 11.182], [-11.312, 7.092, 11.199], [-9.312, 6.866, 12.274], [-5.82, 2.863, 12.313], [-11.067, 1.826, 12.32], [-3.965, 0.809, 12.289], [-7.612, 5.048, 12.323], [-2.146, 5.986, 12.344], [-0.377, 3.881, 12.378], [-1.322, 1.28, 13.376], [-6.605, 0.321, 13.37], [-3.018, 3.418, 13.374], [-11.97, 6.51, 13.386], [-10.275, 4.358, 13.382], [-4.894, 5.404, 13.379], [-8.438, 2.342, 13.449], [-8.637, 0.344, 14.182], [-6.887, 5.537, 14.197], [-5.041, 3.433, 14.209], [-8.241, 4.324, 14.206], [-9.983, 6.368, 14.218], [-11.828, 1.257, 14.227], [-4.628, 0.18, 14.206], [-3.298, 1.424, 14.21], [-2.898, 5.396, 14.226], [-6.457, 2.291, 14.235], [-10.416, 2.392, 14.242], [-1.457, 6.534, 14.242], [-12.237, 4.524, 14.256], [-1.061, 3.264, 14.255], [-5.556, 4.848, 15.334], [-7.331, 6.921, 15.337], [-11.31, 7.064, 15.354], [-5.957, 0.88, 15.343], [-3.753, 2.792, 15.343], [-1.977, 0.721, 15.35], [-4.184, 6.034, 15.343], [-9.541, 4.987, 15.352], [-2.388, 3.982, 15.355], [-10.912, 3.804, 15.362], [-0.606, 1.897, 15.362], [-0.177, 5.889, 15.366], [-9.12, 1.73, 15.362], [-7.748, 2.949, 15.365], [-7.538, 4.93, 16.194], [-9.323, 6.981, 16.199], [-11.121, 1.819, 16.212], [-2.184, 5.962, 16.204], [-0.396, 3.894, 16.215], [-3.966, 0.802, 16.19], [-5.745, 2.87, 16.199], [-10.224, 4.404, 17.444], [-12.006, 6.471, 17.448], [-1.282, 1.31, 17.446], [-4.857, 5.438, 17.431], [-3.066, 3.376, 17.439], [-6.645, 0.279, 17.432], [-8.436, 2.341, 17.437], [-6.854, 5.518, 18.274], [-8.641, 0.356, 18.279], [-10.429, 2.421, 18.288], [-1.492, 6.55, 18.287], [-12.216, 4.486, 18.293], [-3.28, 1.39, 18.279], [-5.064, 3.456, 18.276], [-8.227, 4.331, 18.278], [-10.013, 6.391, 18.284], [-11.801, 1.232, 18.294], [-2.863, 5.362, 18.283], [-1.077, 3.296, 18.292], [-4.651, 0.203, 18.273], [-6.438, 2.267, 18.274], [-7.332, 6.908, 19.402], [-9.12, 1.748, 19.408], [-10.907, 3.813, 19.416], [-1.97, 0.72, 19.415], [-0.181, 5.88, 19.419], [-3.756, 2.783, 19.407], [-5.545, 4.848, 19.404], [-9.535, 4.999, 19.413], [-11.321, 7.064, 19.419], [-0.6, 1.904, 19.418], [-4.174, 6.035, 19.403], [-2.386, 3.97, 19.412], [-5.96, 0.873, 19.402], [-7.748, 2.938, 19.403], [-7.538, 4.926, 20.25], [-9.325, 6.988, 20.255], [-11.112, 1.829, 20.264], [-2.181, 5.957, 20.257], [-0.392, 3.892, 20.264], [-3.97, 0.796, 20.249], [-5.753, 2.862, 20.242], [-10.226, 4.406, 21.497], [-12.004, 6.476, 21.506], [-1.273, 1.314, 21.503], [-4.846, 5.444, 21.489], [-3.059, 3.376, 21.495], [-6.648, 0.277, 21.483], [-8.439, 2.338, 21.483]]}, "structure_relaxed_in_r2scan": {"lattice_angstrom": [[0.0, 7.223, 0.0], [-12.511, 0.0, 0.0], [-0.619, 1.206, 38.741]], "species": ["B", "B", "B", "B", "B", "B", "B", "B", "B", "B", "B", "B", "B", "B", "B", "B", "B", "B", "B", "B", "B", "B", "B", "B", "B", "B", "B", "B", "Ru", "Ru", "Ru", "Ru", "Ru", "Ru", "Ru", "Ru", "Ru", "Ru", "Ru", "Ru", "Ru", "Ru", "S", "S", "S", "S", "S", "S", "Cd", "Cd", "Cd", "Cd", "S", "S", "S", "S", "S", "S", "Cd", "Cd", "Cd", "Cd", "Cd", "Cd", "S", "S", "S", "S", "S", "S", "Cd", "Cd", "Cd", "Cd", "Cd", "Cd", "S", "S", "S", "S", "S", "S", "Cd", "Cd", "Cd", "Cd", "Cd", "Cd", "S", "S", "S", "S", "S", "S", "Cd", "Cd", "Cd", "Cd", "Cd", "Cd", "S", "S", "S", "S", "S", "S", "Cd", "Cd", "Cd", "Cd", "Cd", "Cd", "S", "S", "S", "S", "S", "S", "Cd", "Cd", "Cd", "Cd", "Cd", "Cd", "Cd", "S", "S", "S", "S", "S", "S", "Ru", "Ru", "Ru", "Ru", "Ru", "Ru", "Ru", "Ru", "Ru", "Ru", "Ru", "Ru", "Ru", "Ru", "B", "B", "B", "B", "B", "B", "B", "B", "B", "B", "B", "B", "B", "B", "B", "B", "B", "B", "B", "B", "B", "B", "B", "B", "B", "B", "B", "B", "Ru", "Ru", "Ru", "Ru", "Ru", "Ru", "Ru", "Ru", "Ru", "Ru", "Ru", "Ru", "Ru", "Ru", "B", "B", "B", "B", "B", "B", "B", "B", "B", "B", "B", "B", "B", "B", "B", "B", "B", "B", "B", "B", "B", "B", "B", "B", "B", "B", "B", "B", "Ru", "Ru", "Ru", "Ru", "Ru", "Ru", "Ru", "Ru", "Ru", "Ru", "Ru", "Ru", "Ru", "Ru"], "cartesian_positions_angstrom": [[-5.808, 1.071, -16.397], [-7.599, 3.117, -16.397], [-2.673, 0.169, -16.376], [-4.452, 2.253, -16.408], [-0.873, 5.347, -16.384], [-6.228, 4.335, -16.394], [-2.233, 4.168, -16.375], [-9.387, 5.186, -16.386], [-0.456, 2.092, -16.376], [-11.606, 3.269, -16.36], [-4.045, 6.223, -16.393], [-11.165, 0.042, -16.352], [-8.029, 6.367, -16.377], [-9.794, 1.224, -16.365], [-3.132, 1.538, -15.286], [-1.389, 6.761, -15.25], [-8.88, 3.77, -15.275], [-7.113, 1.757, -15.257], [-5.38, 6.909, -15.255], [-12.056, 4.649, -15.256], [-4.934, 3.668, -15.278], [-10.709, 5.888, -15.252], [-1.793, 2.792, -15.256], [-12.456, 0.676, -15.233], [-8.466, 0.536, -15.231], [-3.536, 4.808, -15.253], [-10.303, 2.64, -15.23], [-6.712, 5.7, -15.228], [-6.903, 3.726, -14.491], [-5.09, 1.706, -14.416], [-1.506, 4.802, -14.402], [-10.439, 0.682, -14.403], [-3.418, 6.757, -14.417], [-12.35, 2.642, -14.381], [-8.744, 5.722, -14.388], [-7.713, 1.063, -13.398], [-0.687, 0.125, -13.351], [-2.476, 2.129, -13.391], [-11.376, 5.286, -13.366], [-9.54, 3.218, -13.359], [-6.071, 6.379, -13.327], [-4.224, 4.219, -13.331], [-4.443, 2.188, -12.184], [-4.149, 6.17, -12.179], [-0.795, 5.408, -12.159], [-0.55, 2.062, -12.133], [-9.472, 5.126, -12.148], [-9.522, 1.392, -12.066], [-6.739, 3.92, -11.708], [-11.431, 7.183, -11.11], [-2.597, 3.889, -11.063], [-7.202, 7.016, -10.928], [-6.346, 3.619, -9.125], [-10.443, 3.577, -9.08], [-4.197, 0.004, -8.974], [-12.396, 7.198, -8.821], [-2.166, 3.618, -8.686], [-8.278, 7.196, -8.705], [-8.429, 2.473, -8.088], [-4.338, 2.323, -8.074], [-12.415, 2.45, -8.075], [-2.142, 6.133, -8.069], [-10.358, 5.818, -8.021], [-6.114, 5.934, -8.01], [-10.426, 6.019, -5.5], [-12.511, 2.408, -5.5], [-6.256, 6.019, -5.5], [-8.341, 2.408, -5.5], [-2.085, 6.019, -5.5], [-4.17, 2.408, -5.5], [-8.341, 0.0, -4.666], [-10.426, 3.612, -4.666], [-4.17, 0.0, -4.666], [-6.256, 3.612, -4.666], [0.0, 0.0, -4.666], [-2.085, 3.612, -4.666], [-8.341, 0.0, -2.112], [-10.426, 3.612, -2.112], [-4.17, 0.0, -2.112], [-6.256, 3.612, -2.112], [0.0, 0.0, -2.112], [-2.085, 3.612, -2.112], [-10.426, 6.019, -1.277], [-12.511, 2.408, -1.277], [-6.256, 6.019, -1.277], [-8.341, 2.408, -1.277], [-2.085, 6.019, -1.277], [-4.17, 2.408, -1.277], [-10.426, 6.019, 1.277], [-12.511, 2.408, 1.277], [-6.256, 6.019, 1.277], [-8.341, 2.408, 1.277], [-2.085, 6.019, 1.277], [-4.17, 2.408, 1.277], [-8.341, 0.0, 2.112], [-10.426, 3.612, 2.112], [-4.17, 0.0, 2.112], [-6.256, 3.612, 2.112], [0.0, 0.0, 2.112], [-2.085, 3.612, 2.112], [-8.341, 0.0, 4.666], [-10.426, 3.612, 4.666], [-4.17, 0.0, 4.666], [-6.256, 3.612, 4.666], [0.0, 0.0, 4.666], [-2.085, 3.612, 4.666], [-10.426, 6.019, 5.5], [-12.511, 2.408, 5.5], [-6.256, 6.019, 5.5], [-8.341, 2.408, 5.5], [-2.085, 6.019, 5.5], [-4.17, 2.408, 5.5], [-10.346, 6.131, 7.992], [-6.282, 6.125, 8.033], [-0.013, 2.361, 8.033], [-4.174, 2.321, 8.044], [-2.124, 6.056, 8.059], [-8.321, 2.403, 8.203], [-10.465, 3.718, 8.518], [-6.178, 3.695, 8.625], [-2.108, 3.598, 8.633], [-12.502, 7.164, 8.886], [-4.193, 7.175, 9.127], [-8.284, 6.479, 9.682], [-8.496, 2.1, 10.826], [-5.824, 0.97, 11.133], [-1.981, 0.678, 11.145], [-5.694, 4.796, 11.179], [-10.983, 3.763, 11.168], [-2.282, 4.043, 11.187], [-11.236, 7.11, 11.235], [-9.216, 6.898, 12.267], [-5.757, 2.88, 12.364], [-11.14, 1.818, 12.384], [-3.936, 0.773, 12.366], [-7.646, 5.038, 12.337], [-2.146, 5.975, 12.364], [-0.376, 3.898, 12.415], [-1.333, 1.261, 13.394], [-6.582, 0.352, 13.379], [-2.994, 3.435, 13.392], [-11.963, 6.522, 13.429], [-10.27, 4.345, 13.403], [-4.89, 5.398, 13.411], [-8.431, 2.345, 13.498], [-8.633, 0.359, 14.199], [-6.876, 5.533, 14.202], [-5.037, 3.441, 14.246], [-8.224, 4.318, 14.219], [-9.972, 6.383, 14.221], [-11.822, 1.248, 14.276], [-4.625, 0.185, 14.253], [-3.291, 1.424, 14.251], [-2.889, 5.398, 14.242], [-6.455, 2.306, 14.262], [-10.404, 2.386, 14.276], [-1.447, 6.526, 14.258], [-12.221, 4.519, 14.287], [-1.047, 3.265, 14.278], [-5.55, 4.853, 15.366], [-7.312, 6.926, 15.352], [-11.3, 7.056, 15.39], [-5.952, 0.885, 15.377], [-3.739, 2.8, 15.363], [-1.966, 0.719, 15.388], [-4.181, 6.035, 15.364], [-9.54, 4.994, 15.366], [-2.378, 3.977, 15.386], [-10.897, 3.808, 15.396], [-0.606, 1.893, 15.384], [-0.162, 5.884, 15.389], [-9.112, 1.726, 15.389], [-7.742, 2.956, 15.39], [-7.532, 4.936, 16.2], [-9.307, 6.979, 16.206], [-11.114, 1.82, 16.235], [-2.177, 5.958, 16.211], [-0.387, 3.886, 16.23], [-3.956, 0.806, 16.208], [-5.736, 2.873, 16.218], [-10.224, 4.406, 17.469], [-12.005, 6.475, 17.474], [-1.273, 1.321, 17.476], [-4.853, 5.443, 17.454], [-3.067, 3.374, 17.464], [-6.642, 0.284, 17.456], [-8.431, 2.344, 17.458], [-6.856, 5.52, 18.293], [-8.64, 0.354, 18.299], [-10.426, 2.42, 18.315], [-1.494, 6.548, 18.312], [-12.217, 4.487, 18.312], [-3.279, 1.388, 18.304], [-5.064, 3.457, 18.304], [-8.221, 4.336, 18.293], [-10.002, 6.396, 18.304], [-11.791, 1.235, 18.323], [-2.853, 5.366, 18.3], [-1.066, 3.305, 18.32], [-4.641, 0.211, 18.299], [-6.431, 2.271, 18.298], [-7.325, 6.915, 19.425], [-9.11, 1.749, 19.434], [-10.9, 3.816, 19.434], [-1.959, 0.723, 19.437], [-0.174, 5.887, 19.441], [-3.748, 2.788, 19.431], [-5.539, 4.852, 19.423], [-9.532, 5.001, 19.431], [-11.321, 7.061, 19.441], [-0.599, 1.905, 19.448], [-4.175, 6.036, 19.42], [-2.388, 3.965, 19.43], [-5.961, 0.873, 19.423], [-7.744, 2.939, 19.43], [-7.536, 4.926, 20.272], [-9.322, 6.989, 20.271], [-11.108, 1.831, 20.29], [-2.182, 5.948, 20.271], [-0.38, 3.9, 20.282], [-3.96, 0.798, 20.268], [-5.747, 2.861, 20.26], [-10.232, 4.401, 21.521], [-12.003, 6.472, 21.54], [-1.276, 1.315, 21.541], [-4.847, 5.451, 21.511], [-3.066, 3.38, 21.525], [-6.657, 0.29, 21.514], [-8.436, 2.34, 21.518]]}}], "notes_on_the_results": {"notes": ["in cells 1, 2, 3 and 4 the two interfaces together are rich in the semiconductor's anions, as the search could choose among a face's endings and add atoms; a real contact with fewer to draw on could have another barrier", "at electron barriers under 0.18 eV the Fermi level is inside r²SCAN's own conduction band, whose electrons may hold the barrier up", "the search could add or remove atoms at the chemical potentials given, as if from a reservoir, and the interface energy includes what that gained; had the two crystals been their only source, with pure elements left over, the same cells would give 2.49 J/m², or less if those elements reacted in turn", "the calculated gap is 0.2 to 0.4 eV narrower than the measured one"]}, "run_times": ["structure search with the learned potential PET-MAD, 4 runs (228 to 265 atoms): 940 to 1,550 s each on 16 vCPUs (AMD EPYC, Intel Xeon).", "r²SCAN relaxation in our DFT code, 4 runs (228 to 265 atoms): 466 to 1,305 s each on 16 vCPUs (AMD EPYC, Intel Xeon).", "r²SCAN single point in our DFT code (265 atoms): 556 s on 60 vCPUs (AMD EPYC).", "r²SCAN single point in our DFT code, 2 runs (228 to 263 atoms): 379 to 458 s each on 60 vCPUs (AMD EPYC).", "r²SCAN single point in our DFT code (229 atoms): 249 s on 16 vCPUs (AMD EPYC)."]}